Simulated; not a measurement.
{"series": "interstitial Hf in a stack of monoclinic HfO₂(001) on amorphous SiO₂, by its depth at interface 2, monoclinic HfO₂(001) over amorphous SiO₂", "what_changes": "its depth, and with it the local bonds and strain, and the potential of any built-in field, which in a glass is an accident of this small cell", "about": "These values are gathered from the members' own records, and the series may have further members that aren't given here. A pair of members is compared in the methods that have both. The methods disagree on it if two put it in opposite orders, each by more than any stated margin, and it's otherwise too close to tell if one is within that margin. Signs are counted likewise. A percentage is null where the mean size is within the margin. Agreement between methods doesn't show that they're right.", "quantities": [{"quantity": "the formation energy of charge +2, in eV, with atoms exchanged with their elements and the Fermi level at the valence edge of monoclinic HfO₂", "methods_and_checks": ["Plane-wave PAW DFT, with waves that fade out about a cutoff of 510 eV and end at 561, the one k-point (¼, ¼, ¼) and 0.01 eV of Gaussian smearing. The meta-GGA r²SCAN and the screened hybrid HSE06 each relaxed all the atoms, at a fixed lattice. Each cell is a periodic stack of 200 to 350 atoms or so, and a charge's images are corrected for in a model of layered dielectrics. Each charge has the lowest form that a search found near that site with the charge kept at the defect. Where a level lies outside the stack's gap, one of its charges is only metastable, and may lie several eV over a form that gives its carrier to the bands. A layer's band edges are calculated apart, in the same functional on a k-mesh, and lined up by the potential at its inner atoms. They are the bulk material's, and lack a thin layer's confinement, though a monolayer's are those of the lone sheet. A crystal's have r²SCAN's shift from spin–orbit coupling, which nothing else has, and a glass's lie in the tails of its bands. Against 10 measured levels of dangling bonds at Si and SiC under SiO₂, HSE06 was 0.58 eV off on average (28% of the gap). That failed our check, as it did no better between like cases than predicting no change. On Si its +1/0 levels were on average 0.31 eV too low (28%), and its 0/−1 levels 0.13 eV too high (12%). On SiC those of a C adatom over a second-layer C, which may not be the measured centre, were 2.01 eV too high (62%). Against 46 measured levels of main-group defects in bulk crystals, placed in the middle of such stacks' channels, HSE06 gave a value for 43, and was 0.13 eV off on average (7% of the gap). That missed our marks, but beat predicting no change between like cases. Against 24 measured levels of transition metals placed likewise, HSE06 was 0.18 eV off on average (13% of the gap). That passed our check. Against 9 measured levels in insulators, which are less surely assigned, HSE06 gave a value for 7, and was 0.54 eV off on average (8% of the insulator's calculated gap), mostly too low. That missed our marks, but beat predicting no change between like cases. Against 36 measured valence offsets at insulators, HSE06 was 0.73 eV off on average (36% of their size), mostly too low. That missed our marks, but beat predicting no change between like cases. HSE06's isotropic hyperfine couplings were a median of 22% from 9 measured ones. That missed our marks, but beat predicting no change between like cases."], "members": [{"member": "5.4 Å into the amorphous SiO₂ from interface 1, monoclinic HfO₂(001) under amorphous SiO₂ (started beside O247)", "note": "In HSE06 these atoms have left their sites in the clean stack, by up to 3.1 Å: in charge 0, −1 and −2, Si158 and O220. The energies and levels of such a charge include that rearrangement. In charge +2 and +1 the atoms ended in different forms in HSE06 and r²SCAN, so part of their difference is one of structure. In HSE06's charge 0, −1 and −2 the added atom has pushed one of the stack's own over 2 Å away. The place given is the added atom's, and the trap may lie several Å from it. In HSE06 a small part of charge −2 lies in the stack's own bands. A cell of twice the area moves HSE06's energy of charge +4 by -2.15 eV, +2 by +0.25 eV, +1 by +0.18 eV and −2 by +0.33 eV, so the values aren't converged to better than that. In a cell of twice the area, charge +4 relaxed to other bonds, which is part of its change there. In HSE06 charge −2 has a partly filled orbital.", "HSE06": -5.04, "HISS": -6.32, "r²SCAN": -3.72}, {"member": "2.4 Å into the amorphous SiO₂ from interface 2, monoclinic HfO₂(001) over amorphous SiO₂ (started beside O229)", "note": "In HSE06 these atoms have left their sites in the clean stack, by up to 2.2 Å: in charge +2, Si177; in charge 0 and −1, O230; in charge −2, Si177 and O230. The energies and levels of such a charge include that rearrangement. In charge 0 the atoms ended in different forms in HSE06 and r²SCAN, so part of their difference is one of structure. In HSE06's charge −2 the added atom has pushed one of the stack's own over 2 Å away. The place given is the added atom's, and the trap may lie several Å from it. A cell of twice the area moves HSE06's energy of charge +4 by +0.27 eV, +3 by +0.18 eV and +2 by +0.18 eV, so the values aren't converged to better than that.", "HSE06": -5.44, "HISS": -6.6, "r²SCAN": -4.11}, {"member": "1.0 Å into the amorphous SiO₂ from interface 2, monoclinic HfO₂(001) over amorphous SiO₂ (started beside O212)", "note": "In HSE06 these atoms have left their sites in the clean stack, by up to 3.8 Å: in charge +4, +3, +1, 0, −1 and −2, Si164, Si187 and O216; in charge +2, Si187 and O216. The energies and levels of such a charge include that rearrangement. In HSE06's charge +4 the stack has rebonded well beyond the defect, and an atom over 5 Å away has moved by over 1 Å. Its energy and levels include that rearrangement. In HSE06's charge +4, +3, +2, +1, 0, −1 and −2 the added atom has pushed one of the stack's own over 2 Å away. The place given is the added atom's, and the trap may lie several Å from it. In HSE06's charge +4 the atoms that have moved or rebonded reach nearly or right across the cell, so that form may need its own periodic images. ", "HSE06": -8.45, "HISS": -9.72, "r²SCAN": -7.15}, {"member": "0.4 Å into the amorphous SiO₂ from interface 2, monoclinic HfO₂(001) over amorphous SiO₂ (started beside O131)", "note": "In HSE06 these atoms have left their sites in the clean stack, by up to 3.1 Å: in charge +4, O143; in charge +2 and 0, O230; in charge −2, O208. The energies and levels of such a charge include that rearrangement. In charge +4 and +1 the atoms ended in different forms in HSE06 and r²SCAN, so part of their difference is one of structure. In HSE06's charge −2 the added atom has pushed one of the stack's own over 2 Å away. The place given is the added atom's, and the trap may lie several Å from it. A cell of twice the area moves HSE06's energy of charge 0 by +0.17 eV and −1 by +0.17 eV, so the values aren't converged to better than that. In a cell of twice the area, charge +4 and +1 relaxed to other bonds, which is part of its change there.", "HSE06": -8.86, "HISS": -10.28, "r²SCAN": -7.53}, {"member": "4.9 Å into the monoclinic HfO₂ from interface 2, monoclinic HfO₂(001) over amorphous SiO₂ (started beside O51)", "note": "A cell of twice the area moves HSE06's energy of charge +4 by +0.17 eV, so the values aren't converged to better than that.", "HSE06": -3.67, "HISS": -4.7, "r²SCAN": -2.48}], "agreement": {"margin": 0.05, "all methods": {"on_each_member's_sign": {"agree": 5, "disagree": 0}, "on_each_pair's_order": {"agree": 10, "disagree": 0}}, "HISS against HSE06": {"on_each_member's_sign": {"agree": 5, "disagree": 0}, "on_each_pair's_order": {"agree": 10, "disagree": 0}, "mean_difference": -1.23, "mean_absolute_difference_as_percent_of_the_mean_size": 19.6, "mean_absolute_difference_in_changes_between_members_as_percent_of_their_mean_size": 6.5}, "r²SCAN against HSE06": {"on_each_member's_sign": {"agree": 5, "disagree": 0}, "on_each_pair's_order": {"agree": 10, "disagree": 0}, "mean_difference": 1.29, "mean_absolute_difference_as_percent_of_the_mean_size": 20.6, "mean_absolute_difference_in_changes_between_members_as_percent_of_their_mean_size": 2.2}}}, {"quantity": "the level +2/+1, in eV over the valence edge of monoclinic HfO₂", "methods_and_checks": ["Plane-wave PAW DFT, with waves that fade out about a cutoff of 510 eV and end at 561, the one k-point (¼, ¼, ¼) and 0.01 eV of Gaussian smearing. The meta-GGA r²SCAN and the screened hybrid HSE06 each relaxed all the atoms, at a fixed lattice. Each cell is a periodic stack of 200 to 350 atoms or so, and a charge's images are corrected for in a model of layered dielectrics. Each charge has the lowest form that a search found near that site with the charge kept at the defect. Where a level lies outside the stack's gap, one of its charges is only metastable, and may lie several eV over a form that gives its carrier to the bands. A layer's band edges are calculated apart, in the same functional on a k-mesh, and lined up by the potential at its inner atoms. They are the bulk material's, and lack a thin layer's confinement, though a monolayer's are those of the lone sheet. A crystal's have r²SCAN's shift from spin–orbit coupling, which nothing else has, and a glass's lie in the tails of its bands. Against 10 measured levels of dangling bonds at Si and SiC under SiO₂, HSE06 was 0.58 eV off on average (28% of the gap). That failed our check, as it did no better between like cases than predicting no change. On Si its +1/0 levels were on average 0.31 eV too low (28%), and its 0/−1 levels 0.13 eV too high (12%). On SiC those of a C adatom over a second-layer C, which may not be the measured centre, were 2.01 eV too high (62%). Against 46 measured levels of main-group defects in bulk crystals, placed in the middle of such stacks' channels, HSE06 gave a value for 43, and was 0.13 eV off on average (7% of the gap). That missed our marks, but beat predicting no change between like cases. Against 24 measured levels of transition metals placed likewise, HSE06 was 0.18 eV off on average (13% of the gap). That passed our check. Against 9 measured levels in insulators, which are less surely assigned, HSE06 gave a value for 7, and was 0.54 eV off on average (8% of the insulator's calculated gap), mostly too low. That missed our marks, but beat predicting no change between like cases. Against 36 measured valence offsets at insulators, HSE06 was 0.73 eV off on average (36% of their size), mostly too low. That missed our marks, but beat predicting no change between like cases. HSE06's isotropic hyperfine couplings were a median of 22% from 9 measured ones. That missed our marks, but beat predicting no change between like cases."], "members": [{"member": "in charge +2, 5.4 Å into the amorphous SiO₂ from interface 1, monoclinic HfO₂(001) under amorphous SiO₂; in charge +1, 5.4 Å into the amorphous SiO₂ from interface 1, monoclinic HfO₂(001) under amorphous SiO₂ (started beside O247)", "note": "In HSE06 these two charges are never the lowest together. In HSE06 these atoms have left their sites in the clean stack, by up to 3.1 Å: in charge 0, −1 and −2, Si158 and O220. The energies and levels of such a charge include that rearrangement. In charge +2 and +1 the atoms ended in different forms in HSE06 and r²SCAN, so part of their difference is one of structure. In HSE06's charge 0, −1 and −2 the added atom has pushed one of the stack's own over 2 Å away. The place given is the added atom's, and the trap may lie several Å from it. In HSE06 a small part of charge −2 lies in the stack's own bands. A cell of twice the area moves HSE06's energy of charge +4 by -2.15 eV, +2 by +0.25 eV, +1 by +0.18 eV and −2 by +0.33 eV, so the values aren't converged to better than that. In a cell of twice the area, charge +4 relaxed to other bonds, which is part of its change there. In HSE06 charge −2 has a partly filled orbital.", "HSE06": 3.85, "HISS": 4.39, "TASK": 3.34, "r²SCAN": 3.19}, {"member": "in charge +2, 2.4 Å into the amorphous SiO₂ from interface 2, monoclinic HfO₂(001) over amorphous SiO₂; in charge +1, 3.1 Å into the amorphous SiO₂ from interface 2, monoclinic HfO₂(001) over amorphous SiO₂ (started beside O229)", "note": "In HSE06 these two charges are never the lowest together. In HSE06 these atoms have left their sites in the clean stack, by up to 2.2 Å: in charge +2, Si177; in charge 0 and −1, O230; in charge −2, Si177 and O230. The energies and levels of such a charge include that rearrangement. In charge 0 the atoms ended in different forms in HSE06 and r²SCAN, so part of their difference is one of structure. In HSE06's charge −2 the added atom has pushed one of the stack's own over 2 Å away. The place given is the added atom's, and the trap may lie several Å from it. A cell of twice the area moves HSE06's energy of charge +4 by +0.27 eV, +3 by +0.18 eV and +2 by +0.18 eV, so the values aren't converged to better than that.", "HSE06": 3.83, "HISS": 4.3, "TASK": 3.65, "r²SCAN": 3.02}, {"member": "in charge +2, 1.0 Å into the amorphous SiO₂ from interface 2, monoclinic HfO₂(001) over amorphous SiO₂; in charge +1, 1.2 Å into the amorphous SiO₂ from interface 2, monoclinic HfO₂(001) over amorphous SiO₂ (started beside O212)", "note": "In HSE06 these two charges are never the lowest together. In HSE06 these atoms have left their sites in the clean stack, by up to 3.8 Å: in charge +4, +3, +1, 0, −1 and −2, Si164, Si187 and O216; in charge +2, Si187 and O216. The energies and levels of such a charge include that rearrangement. In HSE06's charge +4 the stack has rebonded well beyond the defect, and an atom over 5 Å away has moved by over 1 Å. Its energy and levels include that rearrangement. In HSE06's charge +4, +3, +2, +1, 0, −1 and −2 the added atom has pushed one of the stack's own over 2 Å away. The place given is the added atom's, and the trap may lie several Å from it. In HSE06's charge +4 the atoms that have moved or rebonded reach nearly or right across the cell, so that form may need its own periodic images. ", "HSE06": 4.62, "HISS": 5.31, "TASK": 4.13, "r²SCAN": 3.72}, {"member": "in charge +2, 0.4 Å into the amorphous SiO₂ from interface 2, monoclinic HfO₂(001) over amorphous SiO₂; in charge +1, 0.7 Å into the amorphous SiO₂ from interface 2, monoclinic HfO₂(001) over amorphous SiO₂ (started beside O131)", "note": "In HSE06 these two charges are never the lowest together. In HSE06 these atoms have left their sites in the clean stack, by up to 3.1 Å: in charge +4, O143; in charge +2 and 0, O230; in charge −2, O208. The energies and levels of such a charge include that rearrangement. In charge +4 and +1 the atoms ended in different forms in HSE06 and r²SCAN, so part of their difference is one of structure. In HSE06's charge −2 the added atom has pushed one of the stack's own over 2 Å away. The place given is the added atom's, and the trap may lie several Å from it. A cell of twice the area moves HSE06's energy of charge 0 by +0.17 eV and −1 by +0.17 eV, so the values aren't converged to better than that. In a cell of twice the area, charge +4 and +1 relaxed to other bonds, which is part of its change there.", "HSE06": 4.71, "HISS": 5.37, "TASK": 4.67, "r²SCAN": 3.86}, {"member": "in charge +2, 4.9 Å into the monoclinic HfO₂ from interface 2, monoclinic HfO₂(001) over amorphous SiO₂; in charge +1, 4.9 Å into the monoclinic HfO₂ from interface 2, monoclinic HfO₂(001) over amorphous SiO₂ (started beside O51)", "note": "A cell of twice the area moves HSE06's energy of charge +4 by +0.17 eV, so the values aren't converged to better than that.", "HSE06": 4.21, "HISS": 4.87, "TASK": 3.96, "r²SCAN": 3.42}], "agreement": {"margin": 0.05, "HISS against HSE06": {"on_each_member's_sign": {"agree": 5, "disagree": 0}, "on_each_pair's_order": {"agree": 9, "disagree": 0, "too_close_to_tell": 1}, "mean_difference": 0.604, "mean_absolute_difference_as_percent_of_the_mean_size": 14.2, "mean_absolute_difference_in_changes_between_members_as_percent_of_their_mean_size": 22.1}, "TASK against HSE06": {"on_each_member's_sign": {"agree": 5, "disagree": 0}, "on_each_pair's_order": {"agree": 9, "disagree": 0, "too_close_to_tell": 1}, "mean_difference": -0.294, "mean_absolute_difference_as_percent_of_the_mean_size": 6.9, "mean_absolute_difference_in_changes_between_members_as_percent_of_their_mean_size": 49.4}, "r²SCAN against HSE06": {"on_each_member's_sign": {"agree": 5, "disagree": 0}, "on_each_pair's_order": {"agree": 9, "disagree": 0, "too_close_to_tell": 1}, "mean_difference": -0.802, "mean_absolute_difference_as_percent_of_the_mean_size": 18.9, "mean_absolute_difference_in_changes_between_members_as_percent_of_their_mean_size": 21.3}}}, {"quantity": "the formation energy of charge +1, in eV, with atoms exchanged with their elements and the Fermi level at the valence edge of monoclinic HfO₂", "methods_and_checks": ["Plane-wave PAW DFT, with waves that fade out about a cutoff of 510 eV and end at 561, the one k-point (¼, ¼, ¼) and 0.01 eV of Gaussian smearing. The meta-GGA r²SCAN and the screened hybrid HSE06 each relaxed all the atoms, at a fixed lattice. Each cell is a periodic stack of 200 to 350 atoms or so, and a charge's images are corrected for in a model of layered dielectrics. Each charge has the lowest form that a search found near that site with the charge kept at the defect. Where a level lies outside the stack's gap, one of its charges is only metastable, and may lie several eV over a form that gives its carrier to the bands. A layer's band edges are calculated apart, in the same functional on a k-mesh, and lined up by the potential at its inner atoms. They are the bulk material's, and lack a thin layer's confinement, though a monolayer's are those of the lone sheet. A crystal's have r²SCAN's shift from spin–orbit coupling, which nothing else has, and a glass's lie in the tails of its bands. Against 10 measured levels of dangling bonds at Si and SiC under SiO₂, HSE06 was 0.58 eV off on average (28% of the gap). That failed our check, as it did no better between like cases than predicting no change. On Si its +1/0 levels were on average 0.31 eV too low (28%), and its 0/−1 levels 0.13 eV too high (12%). On SiC those of a C adatom over a second-layer C, which may not be the measured centre, were 2.01 eV too high (62%). Against 46 measured levels of main-group defects in bulk crystals, placed in the middle of such stacks' channels, HSE06 gave a value for 43, and was 0.13 eV off on average (7% of the gap). That missed our marks, but beat predicting no change between like cases. Against 24 measured levels of transition metals placed likewise, HSE06 was 0.18 eV off on average (13% of the gap). That passed our check. Against 9 measured levels in insulators, which are less surely assigned, HSE06 gave a value for 7, and was 0.54 eV off on average (8% of the insulator's calculated gap), mostly too low. That missed our marks, but beat predicting no change between like cases. Against 36 measured valence offsets at insulators, HSE06 was 0.73 eV off on average (36% of their size), mostly too low. That missed our marks, but beat predicting no change between like cases. HSE06's isotropic hyperfine couplings were a median of 22% from 9 measured ones. That missed our marks, but beat predicting no change between like cases."], "members": [{"member": "5.4 Å into the amorphous SiO₂ from interface 1, monoclinic HfO₂(001) under amorphous SiO₂ (started beside O247)", "note": "In HSE06 these atoms have left their sites in the clean stack, by up to 3.1 Å: in charge 0, −1 and −2, Si158 and O220. The energies and levels of such a charge include that rearrangement. In charge +2 and +1 the atoms ended in different forms in HSE06 and r²SCAN, so part of their difference is one of structure. In HSE06's charge 0, −1 and −2 the added atom has pushed one of the stack's own over 2 Å away. The place given is the added atom's, and the trap may lie several Å from it. In HSE06 a small part of charge −2 lies in the stack's own bands. A cell of twice the area moves HSE06's energy of charge +4 by -2.15 eV, +2 by +0.25 eV, +1 by +0.18 eV and −2 by +0.33 eV, so the values aren't converged to better than that. In a cell of twice the area, charge +4 relaxed to other bonds, which is part of its change there. In HSE06 charge −2 has a partly filled orbital.", "HSE06": -1.19, "HISS": -1.93, "r²SCAN": -0.52}, {"member": "3.1 Å into the amorphous SiO₂ from interface 2, monoclinic HfO₂(001) over amorphous SiO₂ (started beside O229)", "note": "In HSE06 these atoms have left their sites in the clean stack, by up to 2.2 Å: in charge +2, Si177; in charge 0 and −1, O230; in charge −2, Si177 and O230. The energies and levels of such a charge include that rearrangement. In charge 0 the atoms ended in different forms in HSE06 and r²SCAN, so part of their difference is one of structure. In HSE06's charge −2 the added atom has pushed one of the stack's own over 2 Å away. The place given is the added atom's, and the trap may lie several Å from it. A cell of twice the area moves HSE06's energy of charge +4 by +0.27 eV, +3 by +0.18 eV and +2 by +0.18 eV, so the values aren't converged to better than that.", "HSE06": -1.62, "HISS": -2.3, "r²SCAN": -1.09}, {"member": "1.2 Å into the amorphous SiO₂ from interface 2, monoclinic HfO₂(001) over amorphous SiO₂ (started beside O212)", "note": "In HSE06 these atoms have left their sites in the clean stack, by up to 3.8 Å: in charge +4, +3, +1, 0, −1 and −2, Si164, Si187 and O216; in charge +2, Si187 and O216. The energies and levels of such a charge include that rearrangement. In HSE06's charge +4 the stack has rebonded well beyond the defect, and an atom over 5 Å away has moved by over 1 Å. Its energy and levels include that rearrangement. In HSE06's charge +4, +3, +2, +1, 0, −1 and −2 the added atom has pushed one of the stack's own over 2 Å away. The place given is the added atom's, and the trap may lie several Å from it. In HSE06's charge +4 the atoms that have moved or rebonded reach nearly or right across the cell, so that form may need its own periodic images. ", "HSE06": -3.84, "HISS": -4.42, "r²SCAN": -3.43}, {"member": "0.7 Å into the amorphous SiO₂ from interface 2, monoclinic HfO₂(001) over amorphous SiO₂ (started beside O131)", "note": "In HSE06 these atoms have left their sites in the clean stack, by up to 3.1 Å: in charge +4, O143; in charge +2 and 0, O230; in charge −2, O208. The energies and levels of such a charge include that rearrangement. In charge +4 and +1 the atoms ended in different forms in HSE06 and r²SCAN, so part of their difference is one of structure. In HSE06's charge −2 the added atom has pushed one of the stack's own over 2 Å away. The place given is the added atom's, and the trap may lie several Å from it. A cell of twice the area moves HSE06's energy of charge 0 by +0.17 eV and −1 by +0.17 eV, so the values aren't converged to better than that. In a cell of twice the area, charge +4 and +1 relaxed to other bonds, which is part of its change there.", "HSE06": -4.15, "HISS": -4.91, "r²SCAN": -3.67}, {"member": "4.9 Å into the monoclinic HfO₂ from interface 2, monoclinic HfO₂(001) over amorphous SiO₂ (started beside O51)", "note": "A cell of twice the area moves HSE06's energy of charge +4 by +0.17 eV, so the values aren't converged to better than that.", "HSE06": 0.55, "HISS": 0.17, "r²SCAN": 0.94}], "agreement": {"margin": 0.05, "all methods": {"on_each_member's_sign": {"agree": 5, "disagree": 0}, "on_each_pair's_order": {"agree": 10, "disagree": 0}}, "HISS against HSE06": {"on_each_member's_sign": {"agree": 5, "disagree": 0}, "on_each_pair's_order": {"agree": 10, "disagree": 0}, "mean_difference": -0.628, "mean_absolute_difference_as_percent_of_the_mean_size": 27.7, "mean_absolute_difference_in_changes_between_members_as_percent_of_their_mean_size": 7.6}, "r²SCAN against HSE06": {"on_each_member's_sign": {"agree": 5, "disagree": 0}, "on_each_pair's_order": {"agree": 10, "disagree": 0}, "mean_difference": 0.496, "mean_absolute_difference_as_percent_of_the_mean_size": 21.9, "mean_absolute_difference_in_changes_between_members_as_percent_of_their_mean_size": 5.6}}}, {"quantity": "the level +3/+2, in eV over the valence edge of monoclinic HfO₂", "methods_and_checks": ["Plane-wave PAW DFT, with waves that fade out about a cutoff of 510 eV and end at 561, the one k-point (¼, ¼, ¼) and 0.01 eV of Gaussian smearing. The meta-GGA r²SCAN and the screened hybrid HSE06 each relaxed all the atoms, at a fixed lattice. Each cell is a periodic stack of 200 to 350 atoms or so, and a charge's images are corrected for in a model of layered dielectrics. Each charge has the lowest form that a search found near that site with the charge kept at the defect. Where a level lies outside the stack's gap, one of its charges is only metastable, and may lie several eV over a form that gives its carrier to the bands. A layer's band edges are calculated apart, in the same functional on a k-mesh, and lined up by the potential at its inner atoms. They are the bulk material's, and lack a thin layer's confinement, though a monolayer's are those of the lone sheet. A crystal's have r²SCAN's shift from spin–orbit coupling, which nothing else has, and a glass's lie in the tails of its bands. Against 10 measured levels of dangling bonds at Si and SiC under SiO₂, HSE06 was 0.58 eV off on average (28% of the gap). That failed our check, as it did no better between like cases than predicting no change. On Si its +1/0 levels were on average 0.31 eV too low (28%), and its 0/−1 levels 0.13 eV too high (12%). On SiC those of a C adatom over a second-layer C, which may not be the measured centre, were 2.01 eV too high (62%). Against 46 measured levels of main-group defects in bulk crystals, placed in the middle of such stacks' channels, HSE06 gave a value for 43, and was 0.13 eV off on average (7% of the gap). That missed our marks, but beat predicting no change between like cases. Against 24 measured levels of transition metals placed likewise, HSE06 was 0.18 eV off on average (13% of the gap). That passed our check. Against 9 measured levels in insulators, which are less surely assigned, HSE06 gave a value for 7, and was 0.54 eV off on average (8% of the insulator's calculated gap), mostly too low. That missed our marks, but beat predicting no change between like cases. Against 36 measured valence offsets at insulators, HSE06 was 0.73 eV off on average (36% of their size), mostly too low. That missed our marks, but beat predicting no change between like cases. HSE06's isotropic hyperfine couplings were a median of 22% from 9 measured ones. That missed our marks, but beat predicting no change between like cases."], "members": [{"member": "in charge +3, 5.5 Å into the amorphous SiO₂ from interface 1, monoclinic HfO₂(001) under amorphous SiO₂; in charge +2, 5.4 Å into the amorphous SiO₂ from interface 1, monoclinic HfO₂(001) under amorphous SiO₂ (started beside O247)", "note": "In HSE06 these atoms have left their sites in the clean stack, by up to 3.1 Å: in charge 0, −1 and −2, Si158 and O220. The energies and levels of such a charge include that rearrangement. In charge +2 and +1 the atoms ended in different forms in HSE06 and r²SCAN, so part of their difference is one of structure. In HSE06's charge 0, −1 and −2 the added atom has pushed one of the stack's own over 2 Å away. The place given is the added atom's, and the trap may lie several Å from it. In HSE06 a small part of charge −2 lies in the stack's own bands. A cell of twice the area moves HSE06's energy of charge +4 by -2.15 eV, +2 by +0.25 eV, +1 by +0.18 eV and −2 by +0.33 eV, so the values aren't converged to better than that. In a cell of twice the area, charge +4 relaxed to other bonds, which is part of its change there. In HSE06 charge −2 has a partly filled orbital.", "HSE06": 1.82, "HISS": 2.58, "TASK": 1.3, "r²SCAN": 1.1}, {"member": "in charge +3, 2.9 Å into the amorphous SiO₂ from interface 2, monoclinic HfO₂(001) over amorphous SiO₂; in charge +2, 2.4 Å into the amorphous SiO₂ from interface 2, monoclinic HfO₂(001) over amorphous SiO₂ (started beside O229)", "note": "In HSE06 these two charges are never the lowest together. In HSE06 these atoms have left their sites in the clean stack, by up to 2.2 Å: in charge +2, Si177; in charge 0 and −1, O230; in charge −2, Si177 and O230. The energies and levels of such a charge include that rearrangement. In charge 0 the atoms ended in different forms in HSE06 and r²SCAN, so part of their difference is one of structure. In HSE06's charge −2 the added atom has pushed one of the stack's own over 2 Å away. The place given is the added atom's, and the trap may lie several Å from it. A cell of twice the area moves HSE06's energy of charge +4 by +0.27 eV, +3 by +0.18 eV and +2 by +0.18 eV, so the values aren't converged to better than that.", "HSE06": 2.57, "HISS": 3.37, "TASK": 2.58, "r²SCAN": 1.81}, {"member": "in charge +3, 1.3 Å into the amorphous SiO₂ from interface 2, monoclinic HfO₂(001) over amorphous SiO₂; in charge +2, 1.0 Å into the amorphous SiO₂ from interface 2, monoclinic HfO₂(001) over amorphous SiO₂ (started beside O212)", "note": "In HSE06 these two charges are never the lowest together. In HSE06 these atoms have left their sites in the clean stack, by up to 3.8 Å: in charge +4, +3, +1, 0, −1 and −2, Si164, Si187 and O216; in charge +2, Si187 and O216. The energies and levels of such a charge include that rearrangement. In HSE06's charge +4 the stack has rebonded well beyond the defect, and an atom over 5 Å away has moved by over 1 Å. Its energy and levels include that rearrangement. In HSE06's charge +4, +3, +2, +1, 0, −1 and −2 the added atom has pushed one of the stack's own over 2 Å away. The place given is the added atom's, and the trap may lie several Å from it. In HSE06's charge +4 the atoms that have moved or rebonded reach nearly or right across the cell, so that form may need its own periodic images. ", "HSE06": 2.47, "HISS": 3.09, "TASK": 2.48, "r²SCAN": 1.77}, {"member": "in charge +3, 0.7 Å into the amorphous SiO₂ from interface 2, monoclinic HfO₂(001) over amorphous SiO₂; in charge +2, 0.4 Å into the amorphous SiO₂ from interface 2, monoclinic HfO₂(001) over amorphous SiO₂ (started beside O131)", "note": "In HSE06 these two charges are never the lowest together. In HSE06 these atoms have left their sites in the clean stack, by up to 3.1 Å: in charge +4, O143; in charge +2 and 0, O230; in charge −2, O208. The energies and levels of such a charge include that rearrangement. In charge +4 and +1 the atoms ended in different forms in HSE06 and r²SCAN, so part of their difference is one of structure. In HSE06's charge −2 the added atom has pushed one of the stack's own over 2 Å away. The place given is the added atom's, and the trap may lie several Å from it. A cell of twice the area moves HSE06's energy of charge 0 by +0.17 eV and −1 by +0.17 eV, so the values aren't converged to better than that. In a cell of twice the area, charge +4 and +1 relaxed to other bonds, which is part of its change there.", "HSE06": 2.31, "HISS": 2.98, "TASK": 2.19, "r²SCAN": 1.57}, {"member": "in charge +3, 4.9 Å into the monoclinic HfO₂ from interface 2, monoclinic HfO₂(001) over amorphous SiO₂; in charge +2, 4.9 Å into the monoclinic HfO₂ from interface 2, monoclinic HfO₂(001) over amorphous SiO₂ (started beside O51)", "note": "A cell of twice the area moves HSE06's energy of charge +4 by +0.17 eV, so the values aren't converged to better than that.", "HSE06": 3.87, "HISS": 4.56, "TASK": 3.64, "r²SCAN": 3.08}], "agreement": {"margin": 0.05, "HISS against HSE06": {"on_each_member's_sign": {"agree": 5, "disagree": 0}, "on_each_pair's_order": {"agree": 10, "disagree": 0}, "mean_difference": 0.708, "mean_absolute_difference_as_percent_of_the_mean_size": 27.1, "mean_absolute_difference_in_changes_between_members_as_percent_of_their_mean_size": 10.3}, "TASK against HSE06": {"on_each_member's_sign": {"agree": 5, "disagree": 0}, "on_each_pair's_order": {"agree": 10, "disagree": 0}, "mean_difference": -0.17, "mean_absolute_difference_as_percent_of_the_mean_size": 6.8, "mean_absolute_difference_in_changes_between_members_as_percent_of_their_mean_size": 29.8}, "r²SCAN against HSE06": {"on_each_member's_sign": {"agree": 5, "disagree": 0}, "on_each_pair's_order": {"agree": 9, "disagree": 0, "too_close_to_tell": 1}, "mean_difference": -0.742, "mean_absolute_difference_as_percent_of_the_mean_size": 28.5, "mean_absolute_difference_in_changes_between_members_as_percent_of_their_mean_size": 5.0}}}, {"quantity": "the formation energy of charge +4, in eV, with atoms exchanged with their elements and the Fermi level at the valence edge of monoclinic HfO₂", "methods_and_checks": ["Plane-wave PAW DFT, with waves that fade out about a cutoff of 510 eV and end at 561, the one k-point (¼, ¼, ¼) and 0.01 eV of Gaussian smearing. The meta-GGA r²SCAN and the screened hybrid HSE06 each relaxed all the atoms, at a fixed lattice. Each cell is a periodic stack of 200 to 350 atoms or so, and a charge's images are corrected for in a model of layered dielectrics. Each charge has the lowest form that a search found near that site with the charge kept at the defect. Where a level lies outside the stack's gap, one of its charges is only metastable, and may lie several eV over a form that gives its carrier to the bands. A layer's band edges are calculated apart, in the same functional on a k-mesh, and lined up by the potential at its inner atoms. They are the bulk material's, and lack a thin layer's confinement, though a monolayer's are those of the lone sheet. A crystal's have r²SCAN's shift from spin–orbit coupling, which nothing else has, and a glass's lie in the tails of its bands. Against 10 measured levels of dangling bonds at Si and SiC under SiO₂, HSE06 was 0.58 eV off on average (28% of the gap). That failed our check, as it did no better between like cases than predicting no change. On Si its +1/0 levels were on average 0.31 eV too low (28%), and its 0/−1 levels 0.13 eV too high (12%). On SiC those of a C adatom over a second-layer C, which may not be the measured centre, were 2.01 eV too high (62%). Against 46 measured levels of main-group defects in bulk crystals, placed in the middle of such stacks' channels, HSE06 gave a value for 43, and was 0.13 eV off on average (7% of the gap). That missed our marks, but beat predicting no change between like cases. Against 24 measured levels of transition metals placed likewise, HSE06 was 0.18 eV off on average (13% of the gap). That passed our check. Against 9 measured levels in insulators, which are less surely assigned, HSE06 gave a value for 7, and was 0.54 eV off on average (8% of the insulator's calculated gap), mostly too low. That missed our marks, but beat predicting no change between like cases. Against 36 measured valence offsets at insulators, HSE06 was 0.73 eV off on average (36% of their size), mostly too low. That missed our marks, but beat predicting no change between like cases. HSE06's isotropic hyperfine couplings were a median of 22% from 9 measured ones. That missed our marks, but beat predicting no change between like cases."], "members": [{"member": "5.5 Å into the amorphous SiO₂ from interface 1, monoclinic HfO₂(001) under amorphous SiO₂ (started beside O247)", "note": "In HSE06 these atoms have left their sites in the clean stack, by up to 3.1 Å: in charge 0, −1 and −2, Si158 and O220. The energies and levels of such a charge include that rearrangement. In charge +2 and +1 the atoms ended in different forms in HSE06 and r²SCAN, so part of their difference is one of structure. In HSE06's charge 0, −1 and −2 the added atom has pushed one of the stack's own over 2 Å away. The place given is the added atom's, and the trap may lie several Å from it. In HSE06 a small part of charge −2 lies in the stack's own bands. A cell of twice the area moves HSE06's energy of charge +4 by -2.15 eV, +2 by +0.25 eV, +1 by +0.18 eV and −2 by +0.33 eV, so the values aren't converged to better than that. In a cell of twice the area, charge +4 relaxed to other bonds, which is part of its change there. In HSE06 charge −2 has a partly filled orbital.", "HSE06": -8.32, "HISS": -10.7}, {"member": "2.6 Å into the amorphous SiO₂ from interface 2, monoclinic HfO₂(001) over amorphous SiO₂ (started beside O229)", "note": "In HSE06 these atoms have left their sites in the clean stack, by up to 2.2 Å: in charge +2, Si177; in charge 0 and −1, O230; in charge −2, Si177 and O230. The energies and levels of such a charge include that rearrangement. In charge 0 the atoms ended in different forms in HSE06 and r²SCAN, so part of their difference is one of structure. In HSE06's charge −2 the added atom has pushed one of the stack's own over 2 Å away. The place given is the added atom's, and the trap may lie several Å from it. A cell of twice the area moves HSE06's energy of charge +4 by +0.27 eV, +3 by +0.18 eV and +2 by +0.18 eV, so the values aren't converged to better than that.", "HSE06": -10.92, "HISS": -13.3, "r²SCAN": -8.04}, {"member": "1.4 Å into the amorphous SiO₂ from interface 2, monoclinic HfO₂(001) over amorphous SiO₂ (started beside O212)", "note": "In HSE06 these atoms have left their sites in the clean stack, by up to 3.8 Å: in charge +4, +3, +1, 0, −1 and −2, Si164, Si187 and O216; in charge +2, Si187 and O216. The energies and levels of such a charge include that rearrangement. In HSE06's charge +4 the stack has rebonded well beyond the defect, and an atom over 5 Å away has moved by over 1 Å. Its energy and levels include that rearrangement. In HSE06's charge +4, +3, +2, +1, 0, −1 and −2 the added atom has pushed one of the stack's own over 2 Å away. The place given is the added atom's, and the trap may lie several Å from it. In HSE06's charge +4 the atoms that have moved or rebonded reach nearly or right across the cell, so that form may need its own periodic images. ", "HSE06": -14.86, "HISS": -17.3, "r²SCAN": -12.01}, {"member": "0.5 Å into the amorphous SiO₂ from interface 2, monoclinic HfO₂(001) over amorphous SiO₂ (started beside O131)", "note": "In HSE06 these atoms have left their sites in the clean stack, by up to 3.1 Å: in charge +4, O143; in charge +2 and 0, O230; in charge −2, O208. The energies and levels of such a charge include that rearrangement. In charge +4 and +1 the atoms ended in different forms in HSE06 and r²SCAN, so part of their difference is one of structure. In HSE06's charge −2 the added atom has pushed one of the stack's own over 2 Å away. The place given is the added atom's, and the trap may lie several Å from it. A cell of twice the area moves HSE06's energy of charge 0 by +0.17 eV and −1 by +0.17 eV, so the values aren't converged to better than that. In a cell of twice the area, charge +4 and +1 relaxed to other bonds, which is part of its change there.", "HSE06": -14.92, "HISS": -17.62, "r²SCAN": -12.02}, {"member": "4.9 Å into the monoclinic HfO₂ from interface 2, monoclinic HfO₂(001) over amorphous SiO₂ (started beside O51)", "note": "A cell of twice the area moves HSE06's energy of charge +4 by +0.17 eV, so the values aren't converged to better than that.", "HSE06": -10.8, "HISS": -13.08, "r²SCAN": -8.07}]}, {"quantity": "the level +4/+3, in eV over the valence edge of monoclinic HfO₂", "methods_and_checks": ["Plane-wave PAW DFT, with waves that fade out about a cutoff of 510 eV and end at 561, the one k-point (¼, ¼, ¼) and 0.01 eV of Gaussian smearing. The meta-GGA r²SCAN and the screened hybrid HSE06 each relaxed all the atoms, at a fixed lattice. Each cell is a periodic stack of 200 to 350 atoms or so, and a charge's images are corrected for in a model of layered dielectrics. Each charge has the lowest form that a search found near that site with the charge kept at the defect. Where a level lies outside the stack's gap, one of its charges is only metastable, and may lie several eV over a form that gives its carrier to the bands. A layer's band edges are calculated apart, in the same functional on a k-mesh, and lined up by the potential at its inner atoms. They are the bulk material's, and lack a thin layer's confinement, though a monolayer's are those of the lone sheet. A crystal's have r²SCAN's shift from spin–orbit coupling, which nothing else has, and a glass's lie in the tails of its bands. Against 10 measured levels of dangling bonds at Si and SiC under SiO₂, HSE06 was 0.58 eV off on average (28% of the gap). That failed our check, as it did no better between like cases than predicting no change. On Si its +1/0 levels were on average 0.31 eV too low (28%), and its 0/−1 levels 0.13 eV too high (12%). On SiC those of a C adatom over a second-layer C, which may not be the measured centre, were 2.01 eV too high (62%). Against 46 measured levels of main-group defects in bulk crystals, placed in the middle of such stacks' channels, HSE06 gave a value for 43, and was 0.13 eV off on average (7% of the gap). That missed our marks, but beat predicting no change between like cases. Against 24 measured levels of transition metals placed likewise, HSE06 was 0.18 eV off on average (13% of the gap). That passed our check. Against 9 measured levels in insulators, which are less surely assigned, HSE06 gave a value for 7, and was 0.54 eV off on average (8% of the insulator's calculated gap), mostly too low. That missed our marks, but beat predicting no change between like cases. Against 36 measured valence offsets at insulators, HSE06 was 0.73 eV off on average (36% of their size), mostly too low. That missed our marks, but beat predicting no change between like cases. HSE06's isotropic hyperfine couplings were a median of 22% from 9 measured ones. That missed our marks, but beat predicting no change between like cases."], "members": [{"member": "in charge +4, 5.5 Å into the amorphous SiO₂ from interface 1, monoclinic HfO₂(001) under amorphous SiO₂; in charge +3, 5.5 Å into the amorphous SiO₂ from interface 1, monoclinic HfO₂(001) under amorphous SiO₂ (started beside O247)", "note": "In HSE06 these atoms have left their sites in the clean stack, by up to 3.1 Å: in charge 0, −1 and −2, Si158 and O220. The energies and levels of such a charge include that rearrangement. In charge +2 and +1 the atoms ended in different forms in HSE06 and r²SCAN, so part of their difference is one of structure. In HSE06's charge 0, −1 and −2 the added atom has pushed one of the stack's own over 2 Å away. The place given is the added atom's, and the trap may lie several Å from it. In HSE06 a small part of charge −2 lies in the stack's own bands. A cell of twice the area moves HSE06's energy of charge +4 by -2.15 eV, +2 by +0.25 eV, +1 by +0.18 eV and −2 by +0.33 eV, so the values aren't converged to better than that. In a cell of twice the area, charge +4 relaxed to other bonds, which is part of its change there. In HSE06 charge −2 has a partly filled orbital.", "HSE06": 1.47, "HISS": 1.8, "TASK": 0.98, "r²SCAN": 0.79}, {"member": "in charge +4, 2.6 Å into the amorphous SiO₂ from interface 2, monoclinic HfO₂(001) over amorphous SiO₂; in charge +3, 2.9 Å into the amorphous SiO₂ from interface 2, monoclinic HfO₂(001) over amorphous SiO₂ (started beside O229)", "note": "In HSE06 these two charges are never the lowest together. In HSE06 these atoms have left their sites in the clean stack, by up to 2.2 Å: in charge +2, Si177; in charge 0 and −1, O230; in charge −2, Si177 and O230. The energies and levels of such a charge include that rearrangement. In charge 0 the atoms ended in different forms in HSE06 and r²SCAN, so part of their difference is one of structure. In HSE06's charge −2 the added atom has pushed one of the stack's own over 2 Å away. The place given is the added atom's, and the trap may lie several Å from it. A cell of twice the area moves HSE06's energy of charge +4 by +0.27 eV, +3 by +0.18 eV and +2 by +0.18 eV, so the values aren't converged to better than that.", "HSE06": 2.9, "HISS": 3.33, "TASK": 2.32, "r²SCAN": 2.13}, {"member": "in charge +4, 1.4 Å into the amorphous SiO₂ from interface 2, monoclinic HfO₂(001) over amorphous SiO₂; in charge +3, 1.3 Å into the amorphous SiO₂ from interface 2, monoclinic HfO₂(001) over amorphous SiO₂ (started beside O212)", "note": "In HSE06 these two charges are never the lowest together. In HSE06 these atoms have left their sites in the clean stack, by up to 3.8 Å: in charge +4, +3, +1, 0, −1 and −2, Si164, Si187 and O216; in charge +2, Si187 and O216. The energies and levels of such a charge include that rearrangement. In HSE06's charge +4 the stack has rebonded well beyond the defect, and an atom over 5 Å away has moved by over 1 Å. Its energy and levels include that rearrangement. In HSE06's charge +4, +3, +2, +1, 0, −1 and −2 the added atom has pushed one of the stack's own over 2 Å away. The place given is the added atom's, and the trap may lie several Å from it. In HSE06's charge +4 the atoms that have moved or rebonded reach nearly or right across the cell, so that form may need its own periodic images. ", "HSE06": 3.93, "HISS": 4.48, "TASK": 4.28, "r²SCAN": 3.09}, {"member": "in charge +4, 0.5 Å into the amorphous SiO₂ from interface 2, monoclinic HfO₂(001) over amorphous SiO₂; in charge +3, 0.7 Å into the amorphous SiO₂ from interface 2, monoclinic HfO₂(001) over amorphous SiO₂ (started beside O131)", "note": "In HSE06 these two charges are never the lowest together. In HSE06 these atoms have left their sites in the clean stack, by up to 3.1 Å: in charge +4, O143; in charge +2 and 0, O230; in charge −2, O208. The energies and levels of such a charge include that rearrangement. In charge +4 and +1 the atoms ended in different forms in HSE06 and r²SCAN, so part of their difference is one of structure. In HSE06's charge −2 the added atom has pushed one of the stack's own over 2 Å away. The place given is the added atom's, and the trap may lie several Å from it. A cell of twice the area moves HSE06's energy of charge 0 by +0.17 eV and −1 by +0.17 eV, so the values aren't converged to better than that. In a cell of twice the area, charge +4 and +1 relaxed to other bonds, which is part of its change there.", "HSE06": 3.74, "HISS": 4.35, "TASK": 3.1, "r²SCAN": 2.92}, {"member": "in charge +4, 4.9 Å into the monoclinic HfO₂ from interface 2, monoclinic HfO₂(001) over amorphous SiO₂; in charge +3, 4.9 Å into the monoclinic HfO₂ from interface 2, monoclinic HfO₂(001) over amorphous SiO₂ (started beside O51)", "note": "A cell of twice the area moves HSE06's energy of charge +4 by +0.17 eV, so the values aren't converged to better than that.", "HSE06": 3.26, "HISS": 3.81, "TASK": 2.97, "r²SCAN": 2.52}], "agreement": {"margin": 0.05, "HISS against HSE06": {"on_each_member's_sign": {"agree": 5, "disagree": 0}, "on_each_pair's_order": {"agree": 10, "disagree": 0}, "mean_difference": 0.494, "mean_absolute_difference_as_percent_of_the_mean_size": 16.1, "mean_absolute_difference_in_changes_between_members_as_percent_of_their_mean_size": 11.8}, "TASK against HSE06": {"on_each_member's_sign": {"agree": 5, "disagree": 0}, "on_each_pair's_order": {"agree": 10, "disagree": 0}, "mean_difference": -0.33, "mean_absolute_difference_as_percent_of_the_mean_size": 15.4, "mean_absolute_difference_in_changes_between_members_as_percent_of_their_mean_size": 39.4}, "r²SCAN against HSE06": {"on_each_member's_sign": {"agree": 5, "disagree": 0}, "on_each_pair's_order": {"agree": 10, "disagree": 0}, "mean_difference": -0.77, "mean_absolute_difference_as_percent_of_the_mean_size": 25.2, "mean_absolute_difference_in_changes_between_members_as_percent_of_their_mean_size": 6.9}}}, {"quantity": "the formation energy of charge +3, in eV, with atoms exchanged with their elements and the Fermi level at the valence edge of monoclinic HfO₂", "methods_and_checks": ["Plane-wave PAW DFT, with waves that fade out about a cutoff of 510 eV and end at 561, the one k-point (¼, ¼, ¼) and 0.01 eV of Gaussian smearing. The meta-GGA r²SCAN and the screened hybrid HSE06 each relaxed all the atoms, at a fixed lattice. Each cell is a periodic stack of 200 to 350 atoms or so, and a charge's images are corrected for in a model of layered dielectrics. Each charge has the lowest form that a search found near that site with the charge kept at the defect. Where a level lies outside the stack's gap, one of its charges is only metastable, and may lie several eV over a form that gives its carrier to the bands. A layer's band edges are calculated apart, in the same functional on a k-mesh, and lined up by the potential at its inner atoms. They are the bulk material's, and lack a thin layer's confinement, though a monolayer's are those of the lone sheet. A crystal's have r²SCAN's shift from spin–orbit coupling, which nothing else has, and a glass's lie in the tails of its bands. Against 10 measured levels of dangling bonds at Si and SiC under SiO₂, HSE06 was 0.58 eV off on average (28% of the gap). That failed our check, as it did no better between like cases than predicting no change. On Si its +1/0 levels were on average 0.31 eV too low (28%), and its 0/−1 levels 0.13 eV too high (12%). On SiC those of a C adatom over a second-layer C, which may not be the measured centre, were 2.01 eV too high (62%). Against 46 measured levels of main-group defects in bulk crystals, placed in the middle of such stacks' channels, HSE06 gave a value for 43, and was 0.13 eV off on average (7% of the gap). That missed our marks, but beat predicting no change between like cases. Against 24 measured levels of transition metals placed likewise, HSE06 was 0.18 eV off on average (13% of the gap). That passed our check. Against 9 measured levels in insulators, which are less surely assigned, HSE06 gave a value for 7, and was 0.54 eV off on average (8% of the insulator's calculated gap), mostly too low. That missed our marks, but beat predicting no change between like cases. Against 36 measured valence offsets at insulators, HSE06 was 0.73 eV off on average (36% of their size), mostly too low. That missed our marks, but beat predicting no change between like cases. HSE06's isotropic hyperfine couplings were a median of 22% from 9 measured ones. That missed our marks, but beat predicting no change between like cases."], "members": [{"member": "5.5 Å into the amorphous SiO₂ from interface 1, monoclinic HfO₂(001) under amorphous SiO₂ (started beside O247)", "note": "In HSE06 these atoms have left their sites in the clean stack, by up to 3.1 Å: in charge 0, −1 and −2, Si158 and O220. The energies and levels of such a charge include that rearrangement. In charge +2 and +1 the atoms ended in different forms in HSE06 and r²SCAN, so part of their difference is one of structure. In HSE06's charge 0, −1 and −2 the added atom has pushed one of the stack's own over 2 Å away. The place given is the added atom's, and the trap may lie several Å from it. In HSE06 a small part of charge −2 lies in the stack's own bands. A cell of twice the area moves HSE06's energy of charge +4 by -2.15 eV, +2 by +0.25 eV, +1 by +0.18 eV and −2 by +0.33 eV, so the values aren't converged to better than that. In a cell of twice the area, charge +4 relaxed to other bonds, which is part of its change there. In HSE06 charge −2 has a partly filled orbital.", "HSE06": -6.85, "HISS": -8.9, "r²SCAN": -4.82}, {"member": "2.9 Å into the amorphous SiO₂ from interface 2, monoclinic HfO₂(001) over amorphous SiO₂ (started beside O229)", "note": "In HSE06 these atoms have left their sites in the clean stack, by up to 2.2 Å: in charge +2, Si177; in charge 0 and −1, O230; in charge −2, Si177 and O230. The energies and levels of such a charge include that rearrangement. In charge 0 the atoms ended in different forms in HSE06 and r²SCAN, so part of their difference is one of structure. In HSE06's charge −2 the added atom has pushed one of the stack's own over 2 Å away. The place given is the added atom's, and the trap may lie several Å from it. A cell of twice the area moves HSE06's energy of charge +4 by +0.27 eV, +3 by +0.18 eV and +2 by +0.18 eV, so the values aren't converged to better than that.", "HSE06": -8.02, "HISS": -9.97, "r²SCAN": -5.92}, {"member": "1.3 Å into the amorphous SiO₂ from interface 2, monoclinic HfO₂(001) over amorphous SiO₂ (started beside O212)", "note": "In HSE06 these atoms have left their sites in the clean stack, by up to 3.8 Å: in charge +4, +3, +1, 0, −1 and −2, Si164, Si187 and O216; in charge +2, Si187 and O216. The energies and levels of such a charge include that rearrangement. In HSE06's charge +4 the stack has rebonded well beyond the defect, and an atom over 5 Å away has moved by over 1 Å. Its energy and levels include that rearrangement. In HSE06's charge +4, +3, +2, +1, 0, −1 and −2 the added atom has pushed one of the stack's own over 2 Å away. The place given is the added atom's, and the trap may lie several Å from it. In HSE06's charge +4 the atoms that have moved or rebonded reach nearly or right across the cell, so that form may need its own periodic images. ", "HSE06": -10.92, "HISS": -12.82, "r²SCAN": -8.92}, {"member": "0.7 Å into the amorphous SiO₂ from interface 2, monoclinic HfO₂(001) over amorphous SiO₂ (started beside O131)", "note": "In HSE06 these atoms have left their sites in the clean stack, by up to 3.1 Å: in charge +4, O143; in charge +2 and 0, O230; in charge −2, O208. The energies and levels of such a charge include that rearrangement. In charge +4 and +1 the atoms ended in different forms in HSE06 and r²SCAN, so part of their difference is one of structure. In HSE06's charge −2 the added atom has pushed one of the stack's own over 2 Å away. The place given is the added atom's, and the trap may lie several Å from it. A cell of twice the area moves HSE06's energy of charge 0 by +0.17 eV and −1 by +0.17 eV, so the values aren't converged to better than that. In a cell of twice the area, charge +4 and +1 relaxed to other bonds, which is part of its change there.", "HSE06": -11.18, "HISS": -13.27, "r²SCAN": -9.11}, {"member": "4.9 Å into the monoclinic HfO₂ from interface 2, monoclinic HfO₂(001) over amorphous SiO₂ (started beside O51)", "note": "A cell of twice the area moves HSE06's energy of charge +4 by +0.17 eV, so the values aren't converged to better than that.", "HSE06": -7.54, "HISS": -9.26, "r²SCAN": -5.55}], "agreement": {"margin": 0.05, "all methods": {"on_each_member's_sign": {"agree": 5, "disagree": 0}, "on_each_pair's_order": {"agree": 10, "disagree": 0}}, "HISS against HSE06": {"on_each_member's_sign": {"agree": 5, "disagree": 0}, "on_each_pair's_order": {"agree": 10, "disagree": 0}, "mean_difference": -1.94, "mean_absolute_difference_as_percent_of_the_mean_size": 21.8, "mean_absolute_difference_in_changes_between_members_as_percent_of_their_mean_size": 7.4}, "r²SCAN against HSE06": {"on_each_member's_sign": {"agree": 5, "disagree": 0}, "on_each_pair's_order": {"agree": 10, "disagree": 0}, "mean_difference": 2.04, "mean_absolute_difference_as_percent_of_the_mean_size": 22.9, "mean_absolute_difference_in_changes_between_members_as_percent_of_their_mean_size": 2.4}}}, {"quantity": "the level +2/0, in eV over the valence edge of monoclinic HfO₂", "methods_and_checks": ["Plane-wave PAW DFT, with waves that fade out about a cutoff of 510 eV and end at 561, the one k-point (¼, ¼, ¼) and 0.01 eV of Gaussian smearing. The meta-GGA r²SCAN and the screened hybrid HSE06 each relaxed all the atoms, at a fixed lattice. Each cell is a periodic stack of 200 to 350 atoms or so, and a charge's images are corrected for in a model of layered dielectrics. Each charge has the lowest form that a search found near that site with the charge kept at the defect. Where a level lies outside the stack's gap, one of its charges is only metastable, and may lie several eV over a form that gives its carrier to the bands. A layer's band edges are calculated apart, in the same functional on a k-mesh, and lined up by the potential at its inner atoms. They are the bulk material's, and lack a thin layer's confinement, though a monolayer's are those of the lone sheet. A crystal's have r²SCAN's shift from spin–orbit coupling, which nothing else has, and a glass's lie in the tails of its bands. Against 10 measured levels of dangling bonds at Si and SiC under SiO₂, HSE06 was 0.58 eV off on average (28% of the gap). That failed our check, as it did no better between like cases than predicting no change. On Si its +1/0 levels were on average 0.31 eV too low (28%), and its 0/−1 levels 0.13 eV too high (12%). On SiC those of a C adatom over a second-layer C, which may not be the measured centre, were 2.01 eV too high (62%). Against 46 measured levels of main-group defects in bulk crystals, placed in the middle of such stacks' channels, HSE06 gave a value for 43, and was 0.13 eV off on average (7% of the gap). That missed our marks, but beat predicting no change between like cases. Against 24 measured levels of transition metals placed likewise, HSE06 was 0.18 eV off on average (13% of the gap). That passed our check. Against 9 measured levels in insulators, which are less surely assigned, HSE06 gave a value for 7, and was 0.54 eV off on average (8% of the insulator's calculated gap), mostly too low. That missed our marks, but beat predicting no change between like cases. Against 36 measured valence offsets at insulators, HSE06 was 0.73 eV off on average (36% of their size), mostly too low. That missed our marks, but beat predicting no change between like cases. HSE06's isotropic hyperfine couplings were a median of 22% from 9 measured ones. That missed our marks, but beat predicting no change between like cases."], "members": [{"member": "in charge +2, 5.4 Å into the amorphous SiO₂ from interface 1, monoclinic HfO₂(001) under amorphous SiO₂; in charge 0, 5.8 Å into the amorphous SiO₂ from interface 2, monoclinic HfO₂(001) over amorphous SiO₂ (started beside O247)", "note": "In HSE06 these atoms have left their sites in the clean stack, by up to 3.1 Å: in charge 0, −1 and −2, Si158 and O220. The energies and levels of such a charge include that rearrangement. In charge +2 and +1 the atoms ended in different forms in HSE06 and r²SCAN, so part of their difference is one of structure. In HSE06's charge 0, −1 and −2 the added atom has pushed one of the stack's own over 2 Å away. The place given is the added atom's, and the trap may lie several Å from it. In HSE06 a small part of charge −2 lies in the stack's own bands. A cell of twice the area moves HSE06's energy of charge +4 by -2.15 eV, +2 by +0.25 eV, +1 by +0.18 eV and −2 by +0.33 eV, so the values aren't converged to better than that. In a cell of twice the area, charge +4 relaxed to other bonds, which is part of its change there. In HSE06 charge −2 has a partly filled orbital.", "HSE06": 3.84, "HISS": 4.59, "TASK": 3.45, "r²SCAN": 3.12}, {"member": "in charge +2, 2.4 Å into the amorphous SiO₂ from interface 2, monoclinic HfO₂(001) over amorphous SiO₂; in charge 0, 2.9 Å into the amorphous SiO₂ from interface 2, monoclinic HfO₂(001) over amorphous SiO₂ (started beside O229)", "note": "In HSE06 these atoms have left their sites in the clean stack, by up to 2.2 Å: in charge +2, Si177; in charge 0 and −1, O230; in charge −2, Si177 and O230. The energies and levels of such a charge include that rearrangement. In charge 0 the atoms ended in different forms in HSE06 and r²SCAN, so part of their difference is one of structure. In HSE06's charge −2 the added atom has pushed one of the stack's own over 2 Å away. The place given is the added atom's, and the trap may lie several Å from it. A cell of twice the area moves HSE06's energy of charge +4 by +0.27 eV, +3 by +0.18 eV and +2 by +0.18 eV, so the values aren't converged to better than that.", "HSE06": 3.78, "HISS": 4.38, "TASK": 3.61, "r²SCAN": 2.98}, {"member": "in charge +2, 1.0 Å into the amorphous SiO₂ from interface 2, monoclinic HfO₂(001) over amorphous SiO₂; in charge 0, 1.1 Å into the amorphous SiO₂ from interface 2, monoclinic HfO₂(001) over amorphous SiO₂ (started beside O212)", "note": "In HSE06 these atoms have left their sites in the clean stack, by up to 3.8 Å: in charge +4, +3, +1, 0, −1 and −2, Si164, Si187 and O216; in charge +2, Si187 and O216. The energies and levels of such a charge include that rearrangement. In HSE06's charge +4 the stack has rebonded well beyond the defect, and an atom over 5 Å away has moved by over 1 Å. Its energy and levels include that rearrangement. In HSE06's charge +4, +3, +2, +1, 0, −1 and −2 the added atom has pushed one of the stack's own over 2 Å away. The place given is the added atom's, and the trap may lie several Å from it. In HSE06's charge +4 the atoms that have moved or rebonded reach nearly or right across the cell, so that form may need its own periodic images. ", "HSE06": 4.13, "HISS": 4.83, "TASK": 3.75, "r²SCAN": 3.33}, {"member": "in charge +2, 0.4 Å into the amorphous SiO₂ from interface 2, monoclinic HfO₂(001) over amorphous SiO₂; in charge 0, 0.8 Å into the amorphous SiO₂ from interface 2, monoclinic HfO₂(001) over amorphous SiO₂ (started beside O131)", "note": "In HSE06 these atoms have left their sites in the clean stack, by up to 3.1 Å: in charge +4, O143; in charge +2 and 0, O230; in charge −2, O208. The energies and levels of such a charge include that rearrangement. In charge +4 and +1 the atoms ended in different forms in HSE06 and r²SCAN, so part of their difference is one of structure. In HSE06's charge −2 the added atom has pushed one of the stack's own over 2 Å away. The place given is the added atom's, and the trap may lie several Å from it. A cell of twice the area moves HSE06's energy of charge 0 by +0.17 eV and −1 by +0.17 eV, so the values aren't converged to better than that. In a cell of twice the area, charge +4 and +1 relaxed to other bonds, which is part of its change there.", "HSE06": 4.42, "HISS": 5.06, "TASK": 4.44, "r²SCAN": 3.63}], "agreement": {"margin": 0.05, "HISS against HSE06": {"on_each_member's_sign": {"agree": 4, "disagree": 0}, "on_each_pair's_order": {"agree": 6, "disagree": 0}, "mean_difference": 0.672, "mean_absolute_difference_as_percent_of_the_mean_size": 16.6, "mean_absolute_difference_in_changes_between_members_as_percent_of_their_mean_size": 23.1}, "TASK against HSE06": {"on_each_member's_sign": {"agree": 4, "disagree": 0}, "on_each_pair's_order": {"agree": 5, "disagree": 1}, "mean_difference": -0.23, "mean_absolute_difference_as_percent_of_the_mean_size": 5.9, "mean_absolute_difference_in_changes_between_members_as_percent_of_their_mean_size": 65.2}, "r²SCAN against HSE06": {"on_each_member's_sign": {"agree": 4, "disagree": 0}, "on_each_pair's_order": {"agree": 6, "disagree": 0}, "mean_difference": -0.777, "mean_absolute_difference_as_percent_of_the_mean_size": 19.2, "mean_absolute_difference_in_changes_between_members_as_percent_of_their_mean_size": 11.3}}}, {"quantity": "the level +1/0, in eV over the valence edge of monoclinic HfO₂", "methods_and_checks": ["Plane-wave PAW DFT, with waves that fade out about a cutoff of 510 eV and end at 561, the one k-point (¼, ¼, ¼) and 0.01 eV of Gaussian smearing. The meta-GGA r²SCAN and the screened hybrid HSE06 each relaxed all the atoms, at a fixed lattice. Each cell is a periodic stack of 200 to 350 atoms or so, and a charge's images are corrected for in a model of layered dielectrics. Each charge has the lowest form that a search found near that site with the charge kept at the defect. Where a level lies outside the stack's gap, one of its charges is only metastable, and may lie several eV over a form that gives its carrier to the bands. A layer's band edges are calculated apart, in the same functional on a k-mesh, and lined up by the potential at its inner atoms. They are the bulk material's, and lack a thin layer's confinement, though a monolayer's are those of the lone sheet. A crystal's have r²SCAN's shift from spin–orbit coupling, which nothing else has, and a glass's lie in the tails of its bands. Against 10 measured levels of dangling bonds at Si and SiC under SiO₂, HSE06 was 0.58 eV off on average (28% of the gap). That failed our check, as it did no better between like cases than predicting no change. On Si its +1/0 levels were on average 0.31 eV too low (28%), and its 0/−1 levels 0.13 eV too high (12%). On SiC those of a C adatom over a second-layer C, which may not be the measured centre, were 2.01 eV too high (62%). Against 46 measured levels of main-group defects in bulk crystals, placed in the middle of such stacks' channels, HSE06 gave a value for 43, and was 0.13 eV off on average (7% of the gap). That missed our marks, but beat predicting no change between like cases. Against 24 measured levels of transition metals placed likewise, HSE06 was 0.18 eV off on average (13% of the gap). That passed our check. Against 9 measured levels in insulators, which are less surely assigned, HSE06 gave a value for 7, and was 0.54 eV off on average (8% of the insulator's calculated gap), mostly too low. That missed our marks, but beat predicting no change between like cases. Against 36 measured valence offsets at insulators, HSE06 was 0.73 eV off on average (36% of their size), mostly too low. That missed our marks, but beat predicting no change between like cases. HSE06's isotropic hyperfine couplings were a median of 22% from 9 measured ones. That missed our marks, but beat predicting no change between like cases."], "members": [{"member": "in charge +1, 5.4 Å into the amorphous SiO₂ from interface 1, monoclinic HfO₂(001) under amorphous SiO₂; in charge 0, 5.8 Å into the amorphous SiO₂ from interface 2, monoclinic HfO₂(001) over amorphous SiO₂ (started beside O247)", "note": "In HSE06 these two charges are never the lowest together. In HSE06 these atoms have left their sites in the clean stack, by up to 3.1 Å: in charge 0, −1 and −2, Si158 and O220. The energies and levels of such a charge include that rearrangement. In charge +2 and +1 the atoms ended in different forms in HSE06 and r²SCAN, so part of their difference is one of structure. In HSE06's charge 0, −1 and −2 the added atom has pushed one of the stack's own over 2 Å away. The place given is the added atom's, and the trap may lie several Å from it. In HSE06 a small part of charge −2 lies in the stack's own bands. A cell of twice the area moves HSE06's energy of charge +4 by -2.15 eV, +2 by +0.25 eV, +1 by +0.18 eV and −2 by +0.33 eV, so the values aren't converged to better than that. In a cell of twice the area, charge +4 relaxed to other bonds, which is part of its change there. In HSE06 charge −2 has a partly filled orbital.", "HSE06": 3.82, "HISS": 4.8, "TASK": 3.56, "r²SCAN": 3.04}, {"member": "in charge +1, 3.1 Å into the amorphous SiO₂ from interface 2, monoclinic HfO₂(001) over amorphous SiO₂; in charge 0, 2.9 Å into the amorphous SiO₂ from interface 2, monoclinic HfO₂(001) over amorphous SiO₂ (started beside O229)", "note": "In HSE06 these two charges are never the lowest together. In HSE06 these atoms have left their sites in the clean stack, by up to 2.2 Å: in charge +2, Si177; in charge 0 and −1, O230; in charge −2, Si177 and O230. The energies and levels of such a charge include that rearrangement. In charge 0 the atoms ended in different forms in HSE06 and r²SCAN, so part of their difference is one of structure. In HSE06's charge −2 the added atom has pushed one of the stack's own over 2 Å away. The place given is the added atom's, and the trap may lie several Å from it. A cell of twice the area moves HSE06's energy of charge +4 by +0.27 eV, +3 by +0.18 eV and +2 by +0.18 eV, so the values aren't converged to better than that.", "HSE06": 3.73, "HISS": 4.45, "TASK": 3.58, "r²SCAN": 2.94}, {"member": "in charge +1, 1.2 Å into the amorphous SiO₂ from interface 2, monoclinic HfO₂(001) over amorphous SiO₂; in charge 0, 1.1 Å into the amorphous SiO₂ from interface 2, monoclinic HfO₂(001) over amorphous SiO₂ (started beside O212)", "note": "In HSE06 these two charges are never the lowest together. In HSE06 these atoms have left their sites in the clean stack, by up to 3.8 Å: in charge +4, +3, +1, 0, −1 and −2, Si164, Si187 and O216; in charge +2, Si187 and O216. The energies and levels of such a charge include that rearrangement. In HSE06's charge +4 the stack has rebonded well beyond the defect, and an atom over 5 Å away has moved by over 1 Å. Its energy and levels include that rearrangement. In HSE06's charge +4, +3, +2, +1, 0, −1 and −2 the added atom has pushed one of the stack's own over 2 Å away. The place given is the added atom's, and the trap may lie several Å from it. In HSE06's charge +4 the atoms that have moved or rebonded reach nearly or right across the cell, so that form may need its own periodic images. ", "HSE06": 3.64, "HISS": 4.35, "TASK": 3.38, "r²SCAN": 2.95}, {"member": "in charge +1, 0.7 Å into the amorphous SiO₂ from interface 2, monoclinic HfO₂(001) over amorphous SiO₂; in charge 0, 0.8 Å into the amorphous SiO₂ from interface 2, monoclinic HfO₂(001) over amorphous SiO₂ (started beside O131)", "note": "In HSE06 these two charges are never the lowest together. In HSE06 these atoms have left their sites in the clean stack, by up to 3.1 Å: in charge +4, O143; in charge +2 and 0, O230; in charge −2, O208. The energies and levels of such a charge include that rearrangement. In charge +4 and +1 the atoms ended in different forms in HSE06 and r²SCAN, so part of their difference is one of structure. In HSE06's charge −2 the added atom has pushed one of the stack's own over 2 Å away. The place given is the added atom's, and the trap may lie several Å from it. A cell of twice the area moves HSE06's energy of charge 0 by +0.17 eV and −1 by +0.17 eV, so the values aren't converged to better than that. In a cell of twice the area, charge +4 and +1 relaxed to other bonds, which is part of its change there.", "HSE06": 4.13, "HISS": 4.74, "TASK": 4.21, "r²SCAN": 3.39}, {"member": "in charge +1, 4.9 Å into the monoclinic HfO₂ from interface 2, monoclinic HfO₂(001) over amorphous SiO₂; in charge 0, 4.9 Å into the monoclinic HfO₂ from interface 2, monoclinic HfO₂(001) over amorphous SiO₂ (started beside O51)", "note": "A cell of twice the area moves HSE06's energy of charge +4 by +0.17 eV, so the values aren't converged to better than that.", "HSE06": 4.65, "HISS": 5.42, "TASK": 4.27, "r²SCAN": 3.82}], "agreement": {"margin": 0.05, "HISS against HSE06": {"on_each_member's_sign": {"agree": 5, "disagree": 0}, "on_each_pair's_order": {"agree": 9, "disagree": 1}, "mean_difference": 0.758, "mean_absolute_difference_as_percent_of_the_mean_size": 19.0, "mean_absolute_difference_in_changes_between_members_as_percent_of_their_mean_size": 33.1}, "TASK against HSE06": {"on_each_member's_sign": {"agree": 5, "disagree": 0}, "on_each_pair's_order": {"agree": 9, "disagree": 0, "too_close_to_tell": 1}, "mean_difference": -0.194, "mean_absolute_difference_as_percent_of_the_mean_size": 5.7, "mean_absolute_difference_in_changes_between_members_as_percent_of_their_mean_size": 42.6}, "r²SCAN against HSE06": {"on_each_member's_sign": {"agree": 5, "disagree": 0}, "on_each_pair's_order": {"agree": 9, "disagree": 0, "too_close_to_tell": 1}, "mean_difference": -0.766, "mean_absolute_difference_as_percent_of_the_mean_size": 19.2, "mean_absolute_difference_in_changes_between_members_as_percent_of_their_mean_size": 13.6}}}, {"quantity": "the formation energy of charge −2, in eV, with atoms exchanged with their elements and the Fermi level at the valence edge of monoclinic HfO₂", "methods_and_checks": ["Plane-wave PAW DFT, with waves that fade out about a cutoff of 510 eV and end at 561, the one k-point (¼, ¼, ¼) and 0.01 eV of Gaussian smearing. The meta-GGA r²SCAN and the screened hybrid HSE06 each relaxed all the atoms, at a fixed lattice. Each cell is a periodic stack of 200 to 350 atoms or so, and a charge's images are corrected for in a model of layered dielectrics. Each charge has the lowest form that a search found near that site with the charge kept at the defect. Where a level lies outside the stack's gap, one of its charges is only metastable, and may lie several eV over a form that gives its carrier to the bands. A layer's band edges are calculated apart, in the same functional on a k-mesh, and lined up by the potential at its inner atoms. They are the bulk material's, and lack a thin layer's confinement, though a monolayer's are those of the lone sheet. A crystal's have r²SCAN's shift from spin–orbit coupling, which nothing else has, and a glass's lie in the tails of its bands. Against 10 measured levels of dangling bonds at Si and SiC under SiO₂, HSE06 was 0.58 eV off on average (28% of the gap). That failed our check, as it did no better between like cases than predicting no change. On Si its +1/0 levels were on average 0.31 eV too low (28%), and its 0/−1 levels 0.13 eV too high (12%). On SiC those of a C adatom over a second-layer C, which may not be the measured centre, were 2.01 eV too high (62%). Against 46 measured levels of main-group defects in bulk crystals, placed in the middle of such stacks' channels, HSE06 gave a value for 43, and was 0.13 eV off on average (7% of the gap). That missed our marks, but beat predicting no change between like cases. Against 24 measured levels of transition metals placed likewise, HSE06 was 0.18 eV off on average (13% of the gap). That passed our check. Against 9 measured levels in insulators, which are less surely assigned, HSE06 gave a value for 7, and was 0.54 eV off on average (8% of the insulator's calculated gap), mostly too low. That missed our marks, but beat predicting no change between like cases. Against 36 measured valence offsets at insulators, HSE06 was 0.73 eV off on average (36% of their size), mostly too low. That missed our marks, but beat predicting no change between like cases. HSE06's isotropic hyperfine couplings were a median of 22% from 9 measured ones. That missed our marks, but beat predicting no change between like cases."], "members": [{"member": "6.3 Å into the amorphous SiO₂ from interface 2, monoclinic HfO₂(001) over amorphous SiO₂ (started beside O247)", "note": "In HSE06 these atoms have left their sites in the clean stack, by up to 3.1 Å: in charge 0, −1 and −2, Si158 and O220. The energies and levels of such a charge include that rearrangement. In charge +2 and +1 the atoms ended in different forms in HSE06 and r²SCAN, so part of their difference is one of structure. In HSE06's charge 0, −1 and −2 the added atom has pushed one of the stack's own over 2 Å away. The place given is the added atom's, and the trap may lie several Å from it. In HSE06 a small part of charge −2 lies in the stack's own bands. A cell of twice the area moves HSE06's energy of charge +4 by -2.15 eV, +2 by +0.25 eV, +1 by +0.18 eV and −2 by +0.33 eV, so the values aren't converged to better than that. In a cell of twice the area, charge +4 relaxed to other bonds, which is part of its change there. In HSE06 charge −2 has a partly filled orbital.", "HSE06": 14.56, "HISS": 16.35}, {"member": "2.8 Å into the amorphous SiO₂ from interface 2, monoclinic HfO₂(001) over amorphous SiO₂ (started beside O229)", "note": "In HSE06 these atoms have left their sites in the clean stack, by up to 2.2 Å: in charge +2, Si177; in charge 0 and −1, O230; in charge −2, Si177 and O230. The energies and levels of such a charge include that rearrangement. In charge 0 the atoms ended in different forms in HSE06 and r²SCAN, so part of their difference is one of structure. In HSE06's charge −2 the added atom has pushed one of the stack's own over 2 Å away. The place given is the added atom's, and the trap may lie several Å from it. A cell of twice the area moves HSE06's energy of charge +4 by +0.27 eV, +3 by +0.18 eV and +2 by +0.18 eV, so the values aren't converged to better than that.", "HSE06": 11.42, "HISS": 12.98, "r²SCAN": 9.53}, {"member": "1.1 Å into the amorphous SiO₂ from interface 2, monoclinic HfO₂(001) over amorphous SiO₂ (started beside O212)", "note": "In HSE06 these atoms have left their sites in the clean stack, by up to 3.8 Å: in charge +4, +3, +1, 0, −1 and −2, Si164, Si187 and O216; in charge +2, Si187 and O216. The energies and levels of such a charge include that rearrangement. In HSE06's charge +4 the stack has rebonded well beyond the defect, and an atom over 5 Å away has moved by over 1 Å. Its energy and levels include that rearrangement. In HSE06's charge +4, +3, +2, +1, 0, −1 and −2 the added atom has pushed one of the stack's own over 2 Å away. The place given is the added atom's, and the trap may lie several Å from it. In HSE06's charge +4 the atoms that have moved or rebonded reach nearly or right across the cell, so that form may need its own periodic images. ", "HSE06": 11.06, "HISS": 12.7, "r²SCAN": 9.14}, {"member": "0.7 Å into the amorphous SiO₂ from interface 2, monoclinic HfO₂(001) over amorphous SiO₂ (started beside O131)", "note": "In HSE06 these atoms have left their sites in the clean stack, by up to 3.1 Å: in charge +4, O143; in charge +2 and 0, O230; in charge −2, O208. The energies and levels of such a charge include that rearrangement. In charge +4 and +1 the atoms ended in different forms in HSE06 and r²SCAN, so part of their difference is one of structure. In HSE06's charge −2 the added atom has pushed one of the stack's own over 2 Å away. The place given is the added atom's, and the trap may lie several Å from it. A cell of twice the area moves HSE06's energy of charge 0 by +0.17 eV and −1 by +0.17 eV, so the values aren't converged to better than that. In a cell of twice the area, charge +4 and +1 relaxed to other bonds, which is part of its change there.", "HSE06": 10.99, "HISS": 12.47, "r²SCAN": 9.2}, {"member": "4.9 Å into the monoclinic HfO₂ from interface 2, monoclinic HfO₂(001) over amorphous SiO₂ (started beside O51)", "note": "A cell of twice the area moves HSE06's energy of charge +4 by +0.17 eV, so the values aren't converged to better than that.", "HSE06": 15.84, "HISS": 17.79, "r²SCAN": 13.8}], "agreement": {"margin": 0.05, "all methods": {"on_each_member's_sign": {"agree": 5, "disagree": 0}, "on_each_pair's_order": {"agree": 9, "disagree": 1}}, "HISS against HSE06": {"on_each_member's_sign": {"agree": 5, "disagree": 0}, "on_each_pair's_order": {"agree": 10, "disagree": 0}, "mean_difference": 1.68, "mean_absolute_difference_as_percent_of_the_mean_size": 13.2, "mean_absolute_difference_in_changes_between_members_as_percent_of_their_mean_size": 8.9}, "r²SCAN against HSE06": {"on_each_member's_sign": {"agree": 4, "disagree": 0}, "on_each_pair's_order": {"agree": 5, "disagree": 1}, "mean_difference": -1.91, "mean_absolute_difference_as_percent_of_the_mean_size": 15.5, "mean_absolute_difference_in_changes_between_members_as_percent_of_their_mean_size": 5.2}}}, {"quantity": "the level −1/−2, in eV over the valence edge of monoclinic HfO₂", "methods_and_checks": ["Plane-wave PAW DFT, with waves that fade out about a cutoff of 510 eV and end at 561, the one k-point (¼, ¼, ¼) and 0.01 eV of Gaussian smearing. The meta-GGA r²SCAN and the screened hybrid HSE06 each relaxed all the atoms, at a fixed lattice. Each cell is a periodic stack of 200 to 350 atoms or so, and a charge's images are corrected for in a model of layered dielectrics. Each charge has the lowest form that a search found near that site with the charge kept at the defect. Where a level lies outside the stack's gap, one of its charges is only metastable, and may lie several eV over a form that gives its carrier to the bands. A layer's band edges are calculated apart, in the same functional on a k-mesh, and lined up by the potential at its inner atoms. They are the bulk material's, and lack a thin layer's confinement, though a monolayer's are those of the lone sheet. A crystal's have r²SCAN's shift from spin–orbit coupling, which nothing else has, and a glass's lie in the tails of its bands. Against 10 measured levels of dangling bonds at Si and SiC under SiO₂, HSE06 was 0.58 eV off on average (28% of the gap). That failed our check, as it did no better between like cases than predicting no change. On Si its +1/0 levels were on average 0.31 eV too low (28%), and its 0/−1 levels 0.13 eV too high (12%). On SiC those of a C adatom over a second-layer C, which may not be the measured centre, were 2.01 eV too high (62%). Against 46 measured levels of main-group defects in bulk crystals, placed in the middle of such stacks' channels, HSE06 gave a value for 43, and was 0.13 eV off on average (7% of the gap). That missed our marks, but beat predicting no change between like cases. Against 24 measured levels of transition metals placed likewise, HSE06 was 0.18 eV off on average (13% of the gap). That passed our check. Against 9 measured levels in insulators, which are less surely assigned, HSE06 gave a value for 7, and was 0.54 eV off on average (8% of the insulator's calculated gap), mostly too low. That missed our marks, but beat predicting no change between like cases. Against 36 measured valence offsets at insulators, HSE06 was 0.73 eV off on average (36% of their size), mostly too low. That missed our marks, but beat predicting no change between like cases. HSE06's isotropic hyperfine couplings were a median of 22% from 9 measured ones. That missed our marks, but beat predicting no change between like cases."], "members": [{"member": "in charge −1, 6.2 Å into the amorphous SiO₂ from interface 2, monoclinic HfO₂(001) over amorphous SiO₂; in charge −2, 6.3 Å into the amorphous SiO₂ from interface 2, monoclinic HfO₂(001) over amorphous SiO₂ (started beside O247)", "note": "In HSE06 these atoms have left their sites in the clean stack, by up to 3.1 Å: in charge 0, −1 and −2, Si158 and O220. The energies and levels of such a charge include that rearrangement. In charge +2 and +1 the atoms ended in different forms in HSE06 and r²SCAN, so part of their difference is one of structure. In HSE06's charge 0, −1 and −2 the added atom has pushed one of the stack's own over 2 Å away. The place given is the added atom's, and the trap may lie several Å from it. In HSE06 a small part of charge −2 lies in the stack's own bands. A cell of twice the area moves HSE06's energy of charge +4 by -2.15 eV, +2 by +0.25 eV, +1 by +0.18 eV and −2 by +0.33 eV, so the values aren't converged to better than that. In a cell of twice the area, charge +4 relaxed to other bonds, which is part of its change there. In HSE06 charge −2 has a partly filled orbital.", "HSE06": 6.32, "HISS": 7.19, "TASK": 5.88}, {"member": "in charge −1, 2.9 Å into the amorphous SiO₂ from interface 2, monoclinic HfO₂(001) over amorphous SiO₂; in charge −2, 2.8 Å into the amorphous SiO₂ from interface 2, monoclinic HfO₂(001) over amorphous SiO₂ (started beside O229)", "note": "In HSE06 these two charges are never the lowest together. In HSE06 these atoms have left their sites in the clean stack, by up to 2.2 Å: in charge +2, Si177; in charge 0 and −1, O230; in charge −2, Si177 and O230. The energies and levels of such a charge include that rearrangement. In charge 0 the atoms ended in different forms in HSE06 and r²SCAN, so part of their difference is one of structure. In HSE06's charge −2 the added atom has pushed one of the stack's own over 2 Å away. The place given is the added atom's, and the trap may lie several Å from it. A cell of twice the area moves HSE06's energy of charge +4 by +0.27 eV, +3 by +0.18 eV and +2 by +0.18 eV, so the values aren't converged to better than that.", "HSE06": 4.39, "HISS": 5.27, "TASK": 3.37, "r²SCAN": 3.59}, {"member": "in charge −1, 1.1 Å into the amorphous SiO₂ from interface 2, monoclinic HfO₂(001) over amorphous SiO₂; in charge −2, 1.1 Å into the amorphous SiO₂ from interface 2, monoclinic HfO₂(001) over amorphous SiO₂ (started beside O212)", "note": "In HSE06 these two charges are never the lowest together. In HSE06 these atoms have left their sites in the clean stack, by up to 3.8 Å: in charge +4, +3, +1, 0, −1 and −2, Si164, Si187 and O216; in charge +2, Si187 and O216. The energies and levels of such a charge include that rearrangement. In HSE06's charge +4 the stack has rebonded well beyond the defect, and an atom over 5 Å away has moved by over 1 Å. Its energy and levels include that rearrangement. In HSE06's charge +4, +3, +2, +1, 0, −1 and −2 the added atom has pushed one of the stack's own over 2 Å away. The place given is the added atom's, and the trap may lie several Å from it. In HSE06's charge +4 the atoms that have moved or rebonded reach nearly or right across the cell, so that form may need its own periodic images. ", "HSE06": 5.48, "HISS": 6.26, "TASK": 5.13, "r²SCAN": 4.7}, {"member": "in charge −1, 0.6 Å into the amorphous SiO₂ from interface 2, monoclinic HfO₂(001) over amorphous SiO₂; in charge −2, 0.7 Å into the amorphous SiO₂ from interface 2, monoclinic HfO₂(001) over amorphous SiO₂ (started beside O131)", "note": "In HSE06 these two charges are never the lowest together. In HSE06 these atoms have left their sites in the clean stack, by up to 3.1 Å: in charge +4, O143; in charge +2 and 0, O230; in charge −2, O208. The energies and levels of such a charge include that rearrangement. In charge +4 and +1 the atoms ended in different forms in HSE06 and r²SCAN, so part of their difference is one of structure. In HSE06's charge −2 the added atom has pushed one of the stack's own over 2 Å away. The place given is the added atom's, and the trap may lie several Å from it. A cell of twice the area moves HSE06's energy of charge 0 by +0.17 eV and −1 by +0.17 eV, so the values aren't converged to better than that. In a cell of twice the area, charge +4 and +1 relaxed to other bonds, which is part of its change there.", "HSE06": 5.3, "HISS": 6.11, "TASK": 5.0, "r²SCAN": 4.51}, {"member": "in charge −1, 4.9 Å into the monoclinic HfO₂ from interface 2, monoclinic HfO₂(001) over amorphous SiO₂; in charge −2, 4.9 Å into the monoclinic HfO₂ from interface 2, monoclinic HfO₂(001) over amorphous SiO₂ (started beside O51)", "note": "A cell of twice the area moves HSE06's energy of charge +4 by +0.17 eV, so the values aren't converged to better than that.", "HSE06": 5.44, "HISS": 6.26, "TASK": 5.19, "r²SCAN": 4.64}], "agreement": {"margin": 0.05, "HISS against HSE06": {"on_each_member's_sign": {"agree": 5, "disagree": 0}, "on_each_pair's_order": {"agree": 9, "disagree": 0, "too_close_to_tell": 1}, "mean_difference": 0.832, "mean_absolute_difference_as_percent_of_the_mean_size": 15.4, "mean_absolute_difference_in_changes_between_members_as_percent_of_their_mean_size": 6.4}, "TASK against HSE06": {"on_each_member's_sign": {"agree": 5, "disagree": 0}, "on_each_pair's_order": {"agree": 9, "disagree": 0, "too_close_to_tell": 1}, "mean_difference": -0.472, "mean_absolute_difference_as_percent_of_the_mean_size": 8.8, "mean_absolute_difference_in_changes_between_members_as_percent_of_their_mean_size": 41.6}, "r²SCAN against HSE06": {"on_each_member's_sign": {"agree": 4, "disagree": 0}, "on_each_pair's_order": {"agree": 5, "disagree": 0, "too_close_to_tell": 1}, "mean_difference": -0.793, "mean_absolute_difference_as_percent_of_the_mean_size": 15.4, "mean_absolute_difference_in_changes_between_members_as_percent_of_their_mean_size": 2.1}}}, {"quantity": "the formation energy of charge −1, in eV, with atoms exchanged with their elements and the Fermi level at the valence edge of monoclinic HfO₂", "methods_and_checks": ["Plane-wave PAW DFT, with waves that fade out about a cutoff of 510 eV and end at 561, the one k-point (¼, ¼, ¼) and 0.01 eV of Gaussian smearing. The meta-GGA r²SCAN and the screened hybrid HSE06 each relaxed all the atoms, at a fixed lattice. Each cell is a periodic stack of 200 to 350 atoms or so, and a charge's images are corrected for in a model of layered dielectrics. Each charge has the lowest form that a search found near that site with the charge kept at the defect. Where a level lies outside the stack's gap, one of its charges is only metastable, and may lie several eV over a form that gives its carrier to the bands. A layer's band edges are calculated apart, in the same functional on a k-mesh, and lined up by the potential at its inner atoms. They are the bulk material's, and lack a thin layer's confinement, though a monolayer's are those of the lone sheet. A crystal's have r²SCAN's shift from spin–orbit coupling, which nothing else has, and a glass's lie in the tails of its bands. Against 10 measured levels of dangling bonds at Si and SiC under SiO₂, HSE06 was 0.58 eV off on average (28% of the gap). That failed our check, as it did no better between like cases than predicting no change. On Si its +1/0 levels were on average 0.31 eV too low (28%), and its 0/−1 levels 0.13 eV too high (12%). On SiC those of a C adatom over a second-layer C, which may not be the measured centre, were 2.01 eV too high (62%). Against 46 measured levels of main-group defects in bulk crystals, placed in the middle of such stacks' channels, HSE06 gave a value for 43, and was 0.13 eV off on average (7% of the gap). That missed our marks, but beat predicting no change between like cases. Against 24 measured levels of transition metals placed likewise, HSE06 was 0.18 eV off on average (13% of the gap). That passed our check. Against 9 measured levels in insulators, which are less surely assigned, HSE06 gave a value for 7, and was 0.54 eV off on average (8% of the insulator's calculated gap), mostly too low. That missed our marks, but beat predicting no change between like cases. Against 36 measured valence offsets at insulators, HSE06 was 0.73 eV off on average (36% of their size), mostly too low. That missed our marks, but beat predicting no change between like cases. HSE06's isotropic hyperfine couplings were a median of 22% from 9 measured ones. That missed our marks, but beat predicting no change between like cases."], "members": [{"member": "6.2 Å into the amorphous SiO₂ from interface 2, monoclinic HfO₂(001) over amorphous SiO₂ (started beside O247)", "note": "In HSE06 these atoms have left their sites in the clean stack, by up to 3.1 Å: in charge 0, −1 and −2, Si158 and O220. The energies and levels of such a charge include that rearrangement. In charge +2 and +1 the atoms ended in different forms in HSE06 and r²SCAN, so part of their difference is one of structure. In HSE06's charge 0, −1 and −2 the added atom has pushed one of the stack's own over 2 Å away. The place given is the added atom's, and the trap may lie several Å from it. In HSE06 a small part of charge −2 lies in the stack's own bands. A cell of twice the area moves HSE06's energy of charge +4 by -2.15 eV, +2 by +0.25 eV, +1 by +0.18 eV and −2 by +0.33 eV, so the values aren't converged to better than that. In a cell of twice the area, charge +4 relaxed to other bonds, which is part of its change there. In HSE06 charge −2 has a partly filled orbital.", "HSE06": 8.24, "HISS": 9.15, "r²SCAN": 7.18}, {"member": "2.9 Å into the amorphous SiO₂ from interface 2, monoclinic HfO₂(001) over amorphous SiO₂ (started beside O229)", "note": "In HSE06 these atoms have left their sites in the clean stack, by up to 2.2 Å: in charge +2, Si177; in charge 0 and −1, O230; in charge −2, Si177 and O230. The energies and levels of such a charge include that rearrangement. In charge 0 the atoms ended in different forms in HSE06 and r²SCAN, so part of their difference is one of structure. In HSE06's charge −2 the added atom has pushed one of the stack's own over 2 Å away. The place given is the added atom's, and the trap may lie several Å from it. A cell of twice the area moves HSE06's energy of charge +4 by +0.27 eV, +3 by +0.18 eV and +2 by +0.18 eV, so the values aren't converged to better than that.", "HSE06": 7.03, "HISS": 7.71, "r²SCAN": 5.94}, {"member": "1.1 Å into the amorphous SiO₂ from interface 2, monoclinic HfO₂(001) over amorphous SiO₂ (started beside O212)", "note": "In HSE06 these atoms have left their sites in the clean stack, by up to 3.8 Å: in charge +4, +3, +1, 0, −1 and −2, Si164, Si187 and O216; in charge +2, Si187 and O216. The energies and levels of such a charge include that rearrangement. In HSE06's charge +4 the stack has rebonded well beyond the defect, and an atom over 5 Å away has moved by over 1 Å. Its energy and levels include that rearrangement. In HSE06's charge +4, +3, +2, +1, 0, −1 and −2 the added atom has pushed one of the stack's own over 2 Å away. The place given is the added atom's, and the trap may lie several Å from it. In HSE06's charge +4 the atoms that have moved or rebonded reach nearly or right across the cell, so that form may need its own periodic images. ", "HSE06": 5.57, "HISS": 6.44, "r²SCAN": 4.44}, {"member": "0.6 Å into the amorphous SiO₂ from interface 2, monoclinic HfO₂(001) over amorphous SiO₂ (started beside O131)", "note": "In HSE06 these atoms have left their sites in the clean stack, by up to 3.1 Å: in charge +4, O143; in charge +2 and 0, O230; in charge −2, O208. The energies and levels of such a charge include that rearrangement. In charge +4 and +1 the atoms ended in different forms in HSE06 and r²SCAN, so part of their difference is one of structure. In HSE06's charge −2 the added atom has pushed one of the stack's own over 2 Å away. The place given is the added atom's, and the trap may lie several Å from it. A cell of twice the area moves HSE06's energy of charge 0 by +0.17 eV and −1 by +0.17 eV, so the values aren't converged to better than that. In a cell of twice the area, charge +4 and +1 relaxed to other bonds, which is part of its change there.", "HSE06": 5.7, "HISS": 6.37, "r²SCAN": 4.69}, {"member": "4.9 Å into the monoclinic HfO₂ from interface 2, monoclinic HfO₂(001) over amorphous SiO₂ (started beside O51)", "note": "A cell of twice the area moves HSE06's energy of charge +4 by +0.17 eV, so the values aren't converged to better than that.", "HSE06": 10.4, "HISS": 11.54, "r²SCAN": 9.15}], "agreement": {"margin": 0.05, "all methods": {"on_each_member's_sign": {"agree": 5, "disagree": 0}, "on_each_pair's_order": {"agree": 9, "disagree": 1}}, "HISS against HSE06": {"on_each_member's_sign": {"agree": 5, "disagree": 0}, "on_each_pair's_order": {"agree": 9, "disagree": 1}, "mean_difference": 0.854, "mean_absolute_difference_as_percent_of_the_mean_size": 11.6, "mean_absolute_difference_in_changes_between_members_as_percent_of_their_mean_size": 9.6}, "r²SCAN against HSE06": {"on_each_member's_sign": {"agree": 5, "disagree": 0}, "on_each_pair's_order": {"agree": 10, "disagree": 0}, "mean_difference": -1.11, "mean_absolute_difference_as_percent_of_the_mean_size": 15.0, "mean_absolute_difference_in_changes_between_members_as_percent_of_their_mean_size": 4.5}}}, {"quantity": "the level 0/−1, in eV over the valence edge of monoclinic HfO₂", "methods_and_checks": ["Plane-wave PAW DFT, with waves that fade out about a cutoff of 510 eV and end at 561, the one k-point (¼, ¼, ¼) and 0.01 eV of Gaussian smearing. The meta-GGA r²SCAN and the screened hybrid HSE06 each relaxed all the atoms, at a fixed lattice. Each cell is a periodic stack of 200 to 350 atoms or so, and a charge's images are corrected for in a model of layered dielectrics. Each charge has the lowest form that a search found near that site with the charge kept at the defect. Where a level lies outside the stack's gap, one of its charges is only metastable, and may lie several eV over a form that gives its carrier to the bands. A layer's band edges are calculated apart, in the same functional on a k-mesh, and lined up by the potential at its inner atoms. They are the bulk material's, and lack a thin layer's confinement, though a monolayer's are those of the lone sheet. A crystal's have r²SCAN's shift from spin–orbit coupling, which nothing else has, and a glass's lie in the tails of its bands. Against 10 measured levels of dangling bonds at Si and SiC under SiO₂, HSE06 was 0.58 eV off on average (28% of the gap). That failed our check, as it did no better between like cases than predicting no change. On Si its +1/0 levels were on average 0.31 eV too low (28%), and its 0/−1 levels 0.13 eV too high (12%). On SiC those of a C adatom over a second-layer C, which may not be the measured centre, were 2.01 eV too high (62%). Against 46 measured levels of main-group defects in bulk crystals, placed in the middle of such stacks' channels, HSE06 gave a value for 43, and was 0.13 eV off on average (7% of the gap). That missed our marks, but beat predicting no change between like cases. Against 24 measured levels of transition metals placed likewise, HSE06 was 0.18 eV off on average (13% of the gap). That passed our check. Against 9 measured levels in insulators, which are less surely assigned, HSE06 gave a value for 7, and was 0.54 eV off on average (8% of the insulator's calculated gap), mostly too low. That missed our marks, but beat predicting no change between like cases. Against 36 measured valence offsets at insulators, HSE06 was 0.73 eV off on average (36% of their size), mostly too low. That missed our marks, but beat predicting no change between like cases. HSE06's isotropic hyperfine couplings were a median of 22% from 9 measured ones. That missed our marks, but beat predicting no change between like cases."], "members": [{"member": "in charge 0, 5.8 Å into the amorphous SiO₂ from interface 2, monoclinic HfO₂(001) over amorphous SiO₂; in charge −1, 6.2 Å into the amorphous SiO₂ from interface 2, monoclinic HfO₂(001) over amorphous SiO₂ (started beside O247)", "note": "In HSE06 these atoms have left their sites in the clean stack, by up to 3.1 Å: in charge 0, −1 and −2, Si158 and O220. The energies and levels of such a charge include that rearrangement. In charge +2 and +1 the atoms ended in different forms in HSE06 and r²SCAN, so part of their difference is one of structure. In HSE06's charge 0, −1 and −2 the added atom has pushed one of the stack's own over 2 Å away. The place given is the added atom's, and the trap may lie several Å from it. In HSE06 a small part of charge −2 lies in the stack's own bands. A cell of twice the area moves HSE06's energy of charge +4 by -2.15 eV, +2 by +0.25 eV, +1 by +0.18 eV and −2 by +0.33 eV, so the values aren't converged to better than that. In a cell of twice the area, charge +4 relaxed to other bonds, which is part of its change there. In HSE06 charge −2 has a partly filled orbital.", "HSE06": 5.6, "HISS": 6.28, "TASK": 5.49, "r²SCAN": 4.66}, {"member": "in charge 0, 2.9 Å into the amorphous SiO₂ from interface 2, monoclinic HfO₂(001) over amorphous SiO₂; in charge −1, 2.9 Å into the amorphous SiO₂ from interface 2, monoclinic HfO₂(001) over amorphous SiO₂ (started beside O229)", "note": "In HSE06 these two charges are never the lowest together. In HSE06 these atoms have left their sites in the clean stack, by up to 2.2 Å: in charge +2, Si177; in charge 0 and −1, O230; in charge −2, Si177 and O230. The energies and levels of such a charge include that rearrangement. In charge 0 the atoms ended in different forms in HSE06 and r²SCAN, so part of their difference is one of structure. In HSE06's charge −2 the added atom has pushed one of the stack's own over 2 Å away. The place given is the added atom's, and the trap may lie several Å from it. A cell of twice the area moves HSE06's energy of charge +4 by +0.27 eV, +3 by +0.18 eV and +2 by +0.18 eV, so the values aren't converged to better than that.", "HSE06": 4.92, "HISS": 5.56, "TASK": 4.76, "r²SCAN": 4.09}, {"member": "in charge 0, 1.1 Å into the amorphous SiO₂ from interface 2, monoclinic HfO₂(001) over amorphous SiO₂; in charge −1, 1.1 Å into the amorphous SiO₂ from interface 2, monoclinic HfO₂(001) over amorphous SiO₂ (started beside O212)", "note": "In HSE06 these two charges are never the lowest together. In HSE06 these atoms have left their sites in the clean stack, by up to 3.8 Å: in charge +4, +3, +1, 0, −1 and −2, Si164, Si187 and O216; in charge +2, Si187 and O216. The energies and levels of such a charge include that rearrangement. In HSE06's charge +4 the stack has rebonded well beyond the defect, and an atom over 5 Å away has moved by over 1 Å. Its energy and levels include that rearrangement. In HSE06's charge +4, +3, +2, +1, 0, −1 and −2 the added atom has pushed one of the stack's own over 2 Å away. The place given is the added atom's, and the trap may lie several Å from it. In HSE06's charge +4 the atoms that have moved or rebonded reach nearly or right across the cell, so that form may need its own periodic images. ", "HSE06": 5.77, "HISS": 6.51, "TASK": 5.64, "r²SCAN": 4.92}, {"member": "in charge 0, 0.8 Å into the amorphous SiO₂ from interface 2, monoclinic HfO₂(001) over amorphous SiO₂; in charge −1, 0.6 Å into the amorphous SiO₂ from interface 2, monoclinic HfO₂(001) over amorphous SiO₂ (started beside O131)", "note": "In HSE06 these two charges are never the lowest together. In HSE06 these atoms have left their sites in the clean stack, by up to 3.1 Å: in charge +4, O143; in charge +2 and 0, O230; in charge −2, O208. The energies and levels of such a charge include that rearrangement. In charge +4 and +1 the atoms ended in different forms in HSE06 and r²SCAN, so part of their difference is one of structure. In HSE06's charge −2 the added atom has pushed one of the stack's own over 2 Å away. The place given is the added atom's, and the trap may lie several Å from it. A cell of twice the area moves HSE06's energy of charge 0 by +0.17 eV and −1 by +0.17 eV, so the values aren't converged to better than that. In a cell of twice the area, charge +4 and +1 relaxed to other bonds, which is part of its change there.", "HSE06": 5.72, "HISS": 6.54, "TASK": 4.91, "r²SCAN": 4.97}, {"member": "in charge 0, 4.9 Å into the monoclinic HfO₂ from interface 2, monoclinic HfO₂(001) over amorphous SiO₂; in charge −1, 4.9 Å into the monoclinic HfO₂ from interface 2, monoclinic HfO₂(001) over amorphous SiO₂ (started beside O51)", "note": "A cell of twice the area moves HSE06's energy of charge +4 by +0.17 eV, so the values aren't converged to better than that.", "HSE06": 5.2, "HISS": 5.94, "TASK": 5.0, "r²SCAN": 4.4}], "agreement": {"margin": 0.05, "HISS against HSE06": {"on_each_member's_sign": {"agree": 5, "disagree": 0}, "on_each_pair's_order": {"agree": 9, "disagree": 0, "too_close_to_tell": 1}, "mean_difference": 0.724, "mean_absolute_difference_as_percent_of_the_mean_size": 13.3, "mean_absolute_difference_in_changes_between_members_as_percent_of_their_mean_size": 18.9}, "TASK against HSE06": {"on_each_member's_sign": {"agree": 5, "disagree": 0}, "on_each_pair's_order": {"agree": 7, "disagree": 2, "too_close_to_tell": 1}, "mean_difference": -0.282, "mean_absolute_difference_as_percent_of_the_mean_size": 5.2, "mean_absolute_difference_in_changes_between_members_as_percent_of_their_mean_size": 66.2}, "r²SCAN against HSE06": {"on_each_member's_sign": {"agree": 5, "disagree": 0}, "on_each_pair's_order": {"agree": 9, "disagree": 0, "too_close_to_tell": 1}, "mean_difference": -0.834, "mean_absolute_difference_as_percent_of_the_mean_size": 15.3, "mean_absolute_difference_in_changes_between_members_as_percent_of_their_mean_size": 19.4}}}, {"quantity": "the formation energy of charge 0, in eV, with atoms exchanged with their elements", "methods_and_checks": ["Plane-wave PAW DFT, with waves that fade out about a cutoff of 510 eV and end at 561, the one k-point (¼, ¼, ¼) and 0.01 eV of Gaussian smearing. The meta-GGA r²SCAN and the screened hybrid HSE06 each relaxed all the atoms, at a fixed lattice. Each cell is a periodic stack of 200 to 350 atoms or so, and a charge's images are corrected for in a model of layered dielectrics. Each charge has the lowest form that a search found near that site with the charge kept at the defect. Where a level lies outside the stack's gap, one of its charges is only metastable, and may lie several eV over a form that gives its carrier to the bands. A layer's band edges are calculated apart, in the same functional on a k-mesh, and lined up by the potential at its inner atoms. They are the bulk material's, and lack a thin layer's confinement, though a monolayer's are those of the lone sheet. A crystal's have r²SCAN's shift from spin–orbit coupling, which nothing else has, and a glass's lie in the tails of its bands. Against 10 measured levels of dangling bonds at Si and SiC under SiO₂, HSE06 was 0.58 eV off on average (28% of the gap). That failed our check, as it did no better between like cases than predicting no change. On Si its +1/0 levels were on average 0.31 eV too low (28%), and its 0/−1 levels 0.13 eV too high (12%). On SiC those of a C adatom over a second-layer C, which may not be the measured centre, were 2.01 eV too high (62%). Against 46 measured levels of main-group defects in bulk crystals, placed in the middle of such stacks' channels, HSE06 gave a value for 43, and was 0.13 eV off on average (7% of the gap). That missed our marks, but beat predicting no change between like cases. Against 24 measured levels of transition metals placed likewise, HSE06 was 0.18 eV off on average (13% of the gap). That passed our check. Against 9 measured levels in insulators, which are less surely assigned, HSE06 gave a value for 7, and was 0.54 eV off on average (8% of the insulator's calculated gap), mostly too low. That missed our marks, but beat predicting no change between like cases. Against 36 measured valence offsets at insulators, HSE06 was 0.73 eV off on average (36% of their size), mostly too low. That missed our marks, but beat predicting no change between like cases. HSE06's isotropic hyperfine couplings were a median of 22% from 9 measured ones. That missed our marks, but beat predicting no change between like cases."], "members": [{"member": "5.8 Å into the amorphous SiO₂ from interface 2, monoclinic HfO₂(001) over amorphous SiO₂ (started beside O247)", "note": "In HSE06 these atoms have left their sites in the clean stack, by up to 3.1 Å: in charge 0, −1 and −2, Si158 and O220. The energies and levels of such a charge include that rearrangement. In charge +2 and +1 the atoms ended in different forms in HSE06 and r²SCAN, so part of their difference is one of structure. In HSE06's charge 0, −1 and −2 the added atom has pushed one of the stack's own over 2 Å away. The place given is the added atom's, and the trap may lie several Å from it. In HSE06 a small part of charge −2 lies in the stack's own bands. A cell of twice the area moves HSE06's energy of charge +4 by -2.15 eV, +2 by +0.25 eV, +1 by +0.18 eV and −2 by +0.33 eV, so the values aren't converged to better than that. In a cell of twice the area, charge +4 relaxed to other bonds, which is part of its change there. In HSE06 charge −2 has a partly filled orbital.", "HSE06": 2.63, "HISS": 2.87, "r²SCAN": 2.52}, {"member": "2.9 Å into the amorphous SiO₂ from interface 2, monoclinic HfO₂(001) over amorphous SiO₂ (started beside O229)", "note": "In HSE06 these atoms have left their sites in the clean stack, by up to 2.2 Å: in charge +2, Si177; in charge 0 and −1, O230; in charge −2, Si177 and O230. The energies and levels of such a charge include that rearrangement. In charge 0 the atoms ended in different forms in HSE06 and r²SCAN, so part of their difference is one of structure. In HSE06's charge −2 the added atom has pushed one of the stack's own over 2 Å away. The place given is the added atom's, and the trap may lie several Å from it. A cell of twice the area moves HSE06's energy of charge +4 by +0.27 eV, +3 by +0.18 eV and +2 by +0.18 eV, so the values aren't converged to better than that.", "HSE06": 2.11, "HISS": 2.15, "r²SCAN": 1.85}, {"member": "1.1 Å into the amorphous SiO₂ from interface 2, monoclinic HfO₂(001) over amorphous SiO₂ (started beside O212)", "note": "In HSE06 these atoms have left their sites in the clean stack, by up to 3.8 Å: in charge +4, +3, +1, 0, −1 and −2, Si164, Si187 and O216; in charge +2, Si187 and O216. The energies and levels of such a charge include that rearrangement. In HSE06's charge +4 the stack has rebonded well beyond the defect, and an atom over 5 Å away has moved by over 1 Å. Its energy and levels include that rearrangement. In HSE06's charge +4, +3, +2, +1, 0, −1 and −2 the added atom has pushed one of the stack's own over 2 Å away. The place given is the added atom's, and the trap may lie several Å from it. In HSE06's charge +4 the atoms that have moved or rebonded reach nearly or right across the cell, so that form may need its own periodic images. ", "HSE06": -0.2, "HISS": -0.07, "r²SCAN": -0.48}, {"member": "0.8 Å into the amorphous SiO₂ from interface 2, monoclinic HfO₂(001) over amorphous SiO₂ (started beside O131)", "note": "In HSE06 these atoms have left their sites in the clean stack, by up to 3.1 Å: in charge +4, O143; in charge +2 and 0, O230; in charge −2, O208. The energies and levels of such a charge include that rearrangement. In charge +4 and +1 the atoms ended in different forms in HSE06 and r²SCAN, so part of their difference is one of structure. In HSE06's charge −2 the added atom has pushed one of the stack's own over 2 Å away. The place given is the added atom's, and the trap may lie several Å from it. A cell of twice the area moves HSE06's energy of charge 0 by +0.17 eV and −1 by +0.17 eV, so the values aren't converged to better than that. In a cell of twice the area, charge +4 and +1 relaxed to other bonds, which is part of its change there.", "HSE06": -0.02, "HISS": -0.17, "r²SCAN": -0.28}, {"member": "4.9 Å into the monoclinic HfO₂ from interface 2, monoclinic HfO₂(001) over amorphous SiO₂ (started beside O51)", "note": "A cell of twice the area moves HSE06's energy of charge +4 by +0.17 eV, so the values aren't converged to better than that.", "HSE06": 5.2, "HISS": 5.59, "r²SCAN": 4.76}], "agreement": {"margin": 0.05, "all methods": {"on_each_member's_sign": {"agree": 4, "disagree": 0, "too_close_to_tell": 1}, "on_each_pair's_order": {"agree": 9, "disagree": 1}}, "HISS against HSE06": {"on_each_member's_sign": {"agree": 4, "disagree": 0, "too_close_to_tell": 1}, "on_each_pair's_order": {"agree": 9, "disagree": 1}, "mean_difference": 0.13, "mean_absolute_difference_as_percent_of_the_mean_size": 9.4, "mean_absolute_difference_in_changes_between_members_as_percent_of_their_mean_size": 9.5}, "r²SCAN against HSE06": {"on_each_member's_sign": {"agree": 4, "disagree": 0, "too_close_to_tell": 1}, "on_each_pair's_order": {"agree": 10, "disagree": 0}, "mean_difference": -0.27, "mean_absolute_difference_as_percent_of_the_mean_size": 13.3, "mean_absolute_difference_in_changes_between_members_as_percent_of_their_mean_size": 5.1}}}, {"quantity": "the level 0/−2, in eV over the valence edge of monoclinic HfO₂", "methods_and_checks": ["Plane-wave PAW DFT, with waves that fade out about a cutoff of 510 eV and end at 561, the one k-point (¼, ¼, ¼) and 0.01 eV of Gaussian smearing. The meta-GGA r²SCAN and the screened hybrid HSE06 each relaxed all the atoms, at a fixed lattice. Each cell is a periodic stack of 200 to 350 atoms or so, and a charge's images are corrected for in a model of layered dielectrics. Each charge has the lowest form that a search found near that site with the charge kept at the defect. Where a level lies outside the stack's gap, one of its charges is only metastable, and may lie several eV over a form that gives its carrier to the bands. A layer's band edges are calculated apart, in the same functional on a k-mesh, and lined up by the potential at its inner atoms. They are the bulk material's, and lack a thin layer's confinement, though a monolayer's are those of the lone sheet. A crystal's have r²SCAN's shift from spin–orbit coupling, which nothing else has, and a glass's lie in the tails of its bands. Against 10 measured levels of dangling bonds at Si and SiC under SiO₂, HSE06 was 0.58 eV off on average (28% of the gap). That failed our check, as it did no better between like cases than predicting no change. On Si its +1/0 levels were on average 0.31 eV too low (28%), and its 0/−1 levels 0.13 eV too high (12%). On SiC those of a C adatom over a second-layer C, which may not be the measured centre, were 2.01 eV too high (62%). Against 46 measured levels of main-group defects in bulk crystals, placed in the middle of such stacks' channels, HSE06 gave a value for 43, and was 0.13 eV off on average (7% of the gap). That missed our marks, but beat predicting no change between like cases. Against 24 measured levels of transition metals placed likewise, HSE06 was 0.18 eV off on average (13% of the gap). That passed our check. Against 9 measured levels in insulators, which are less surely assigned, HSE06 gave a value for 7, and was 0.54 eV off on average (8% of the insulator's calculated gap), mostly too low. That missed our marks, but beat predicting no change between like cases. Against 36 measured valence offsets at insulators, HSE06 was 0.73 eV off on average (36% of their size), mostly too low. That missed our marks, but beat predicting no change between like cases. HSE06's isotropic hyperfine couplings were a median of 22% from 9 measured ones. That missed our marks, but beat predicting no change between like cases."], "members": [{"member": "in charge 0, 2.9 Å into the amorphous SiO₂ from interface 2, monoclinic HfO₂(001) over amorphous SiO₂; in charge −2, 2.8 Å into the amorphous SiO₂ from interface 2, monoclinic HfO₂(001) over amorphous SiO₂ (started beside O229)", "note": "In HSE06 these atoms have left their sites in the clean stack, by up to 2.2 Å: in charge +2, Si177; in charge 0 and −1, O230; in charge −2, Si177 and O230. The energies and levels of such a charge include that rearrangement. In charge 0 the atoms ended in different forms in HSE06 and r²SCAN, so part of their difference is one of structure. In HSE06's charge −2 the added atom has pushed one of the stack's own over 2 Å away. The place given is the added atom's, and the trap may lie several Å from it. A cell of twice the area moves HSE06's energy of charge +4 by +0.27 eV, +3 by +0.18 eV and +2 by +0.18 eV, so the values aren't converged to better than that.", "HSE06": 4.65, "HISS": 5.42, "TASK": 4.06, "r²SCAN": 3.84}, {"member": "in charge 0, 1.1 Å into the amorphous SiO₂ from interface 2, monoclinic HfO₂(001) over amorphous SiO₂; in charge −2, 1.1 Å into the amorphous SiO₂ from interface 2, monoclinic HfO₂(001) over amorphous SiO₂ (started beside O212)", "note": "In HSE06 these atoms have left their sites in the clean stack, by up to 3.8 Å: in charge +4, +3, +1, 0, −1 and −2, Si164, Si187 and O216; in charge +2, Si187 and O216. The energies and levels of such a charge include that rearrangement. In HSE06's charge +4 the stack has rebonded well beyond the defect, and an atom over 5 Å away has moved by over 1 Å. Its energy and levels include that rearrangement. In HSE06's charge +4, +3, +2, +1, 0, −1 and −2 the added atom has pushed one of the stack's own over 2 Å away. The place given is the added atom's, and the trap may lie several Å from it. In HSE06's charge +4 the atoms that have moved or rebonded reach nearly or right across the cell, so that form may need its own periodic images. ", "HSE06": 5.63, "HISS": 6.38, "TASK": 5.39, "r²SCAN": 4.81}, {"member": "in charge 0, 0.8 Å into the amorphous SiO₂ from interface 2, monoclinic HfO₂(001) over amorphous SiO₂; in charge −2, 0.7 Å into the amorphous SiO₂ from interface 2, monoclinic HfO₂(001) over amorphous SiO₂ (started beside O131)", "note": "In HSE06 these atoms have left their sites in the clean stack, by up to 3.1 Å: in charge +4, O143; in charge +2 and 0, O230; in charge −2, O208. The energies and levels of such a charge include that rearrangement. In charge +4 and +1 the atoms ended in different forms in HSE06 and r²SCAN, so part of their difference is one of structure. In HSE06's charge −2 the added atom has pushed one of the stack's own over 2 Å away. The place given is the added atom's, and the trap may lie several Å from it. A cell of twice the area moves HSE06's energy of charge 0 by +0.17 eV and −1 by +0.17 eV, so the values aren't converged to better than that. In a cell of twice the area, charge +4 and +1 relaxed to other bonds, which is part of its change there.", "HSE06": 5.51, "HISS": 6.32, "TASK": 4.95, "r²SCAN": 4.74}], "agreement": {"margin": 0.05, "HISS against HSE06": {"on_each_member's_sign": {"agree": 3, "disagree": 0}, "on_each_pair's_order": {"agree": 3, "disagree": 0}, "mean_difference": 0.777, "mean_absolute_difference_as_percent_of_the_mean_size": 14.8, "mean_absolute_difference_in_changes_between_members_as_percent_of_their_mean_size": 6.1}, "TASK against HSE06": {"on_each_member's_sign": {"agree": 3, "disagree": 0}, "on_each_pair's_order": {"agree": 3, "disagree": 0}, "mean_difference": -0.463, "mean_absolute_difference_as_percent_of_the_mean_size": 8.8, "mean_absolute_difference_in_changes_between_members_as_percent_of_their_mean_size": 35.7}, "r²SCAN against HSE06": {"on_each_member's_sign": {"agree": 3, "disagree": 0}, "on_each_pair's_order": {"agree": 3, "disagree": 0}, "mean_difference": -0.8, "mean_absolute_difference_as_percent_of_the_mean_size": 15.2, "mean_absolute_difference_in_changes_between_members_as_percent_of_their_mean_size": 5.1}}}, {"quantity": "the level +4/+2, in eV over the valence edge of monoclinic HfO₂", "methods_and_checks": ["Plane-wave PAW DFT, with waves that fade out about a cutoff of 510 eV and end at 561, the one k-point (¼, ¼, ¼) and 0.01 eV of Gaussian smearing. The meta-GGA r²SCAN and the screened hybrid HSE06 each relaxed all the atoms, at a fixed lattice. Each cell is a periodic stack of 200 to 350 atoms or so, and a charge's images are corrected for in a model of layered dielectrics. Each charge has the lowest form that a search found near that site with the charge kept at the defect. Where a level lies outside the stack's gap, one of its charges is only metastable, and may lie several eV over a form that gives its carrier to the bands. A layer's band edges are calculated apart, in the same functional on a k-mesh, and lined up by the potential at its inner atoms. They are the bulk material's, and lack a thin layer's confinement, though a monolayer's are those of the lone sheet. A crystal's have r²SCAN's shift from spin–orbit coupling, which nothing else has, and a glass's lie in the tails of its bands. Against 10 measured levels of dangling bonds at Si and SiC under SiO₂, HSE06 was 0.58 eV off on average (28% of the gap). That failed our check, as it did no better between like cases than predicting no change. On Si its +1/0 levels were on average 0.31 eV too low (28%), and its 0/−1 levels 0.13 eV too high (12%). On SiC those of a C adatom over a second-layer C, which may not be the measured centre, were 2.01 eV too high (62%). Against 46 measured levels of main-group defects in bulk crystals, placed in the middle of such stacks' channels, HSE06 gave a value for 43, and was 0.13 eV off on average (7% of the gap). That missed our marks, but beat predicting no change between like cases. Against 24 measured levels of transition metals placed likewise, HSE06 was 0.18 eV off on average (13% of the gap). That passed our check. Against 9 measured levels in insulators, which are less surely assigned, HSE06 gave a value for 7, and was 0.54 eV off on average (8% of the insulator's calculated gap), mostly too low. That missed our marks, but beat predicting no change between like cases. Against 36 measured valence offsets at insulators, HSE06 was 0.73 eV off on average (36% of their size), mostly too low. That missed our marks, but beat predicting no change between like cases. HSE06's isotropic hyperfine couplings were a median of 22% from 9 measured ones. That missed our marks, but beat predicting no change between like cases."], "members": [{"member": "in charge +4, 2.6 Å into the amorphous SiO₂ from interface 2, monoclinic HfO₂(001) over amorphous SiO₂; in charge +2, 2.4 Å into the amorphous SiO₂ from interface 2, monoclinic HfO₂(001) over amorphous SiO₂ (started beside O229)", "note": "In HSE06 these atoms have left their sites in the clean stack, by up to 2.2 Å: in charge +2, Si177; in charge 0 and −1, O230; in charge −2, Si177 and O230. The energies and levels of such a charge include that rearrangement. In charge 0 the atoms ended in different forms in HSE06 and r²SCAN, so part of their difference is one of structure. In HSE06's charge −2 the added atom has pushed one of the stack's own over 2 Å away. The place given is the added atom's, and the trap may lie several Å from it. A cell of twice the area moves HSE06's energy of charge +4 by +0.27 eV, +3 by +0.18 eV and +2 by +0.18 eV, so the values aren't converged to better than that.", "HSE06": 2.74, "HISS": 3.35, "TASK": 2.45, "r²SCAN": 1.97}, {"member": "in charge +4, 1.4 Å into the amorphous SiO₂ from interface 2, monoclinic HfO₂(001) over amorphous SiO₂; in charge +2, 1.0 Å into the amorphous SiO₂ from interface 2, monoclinic HfO₂(001) over amorphous SiO₂ (started beside O212)", "note": "In HSE06 these atoms have left their sites in the clean stack, by up to 3.8 Å: in charge +4, +3, +1, 0, −1 and −2, Si164, Si187 and O216; in charge +2, Si187 and O216. The energies and levels of such a charge include that rearrangement. In HSE06's charge +4 the stack has rebonded well beyond the defect, and an atom over 5 Å away has moved by over 1 Å. Its energy and levels include that rearrangement. In HSE06's charge +4, +3, +2, +1, 0, −1 and −2 the added atom has pushed one of the stack's own over 2 Å away. The place given is the added atom's, and the trap may lie several Å from it. In HSE06's charge +4 the atoms that have moved or rebonded reach nearly or right across the cell, so that form may need its own periodic images. ", "HSE06": 3.2, "HISS": 3.79, "TASK": 3.38, "r²SCAN": 2.43}, {"member": "in charge +4, 0.5 Å into the amorphous SiO₂ from interface 2, monoclinic HfO₂(001) over amorphous SiO₂; in charge +2, 0.4 Å into the amorphous SiO₂ from interface 2, monoclinic HfO₂(001) over amorphous SiO₂ (started beside O131)", "note": "In HSE06 these atoms have left their sites in the clean stack, by up to 3.1 Å: in charge +4, O143; in charge +2 and 0, O230; in charge −2, O208. The energies and levels of such a charge include that rearrangement. In charge +4 and +1 the atoms ended in different forms in HSE06 and r²SCAN, so part of their difference is one of structure. In HSE06's charge −2 the added atom has pushed one of the stack's own over 2 Å away. The place given is the added atom's, and the trap may lie several Å from it. A cell of twice the area moves HSE06's energy of charge 0 by +0.17 eV and −1 by +0.17 eV, so the values aren't converged to better than that. In a cell of twice the area, charge +4 and +1 relaxed to other bonds, which is part of its change there.", "HSE06": 3.03, "HISS": 3.67, "TASK": 2.64, "r²SCAN": 2.25}], "agreement": {"margin": 0.05, "HISS against HSE06": {"on_each_member's_sign": {"agree": 3, "disagree": 0}, "on_each_pair's_order": {"agree": 3, "disagree": 0}, "mean_difference": 0.613, "mean_absolute_difference_as_percent_of_the_mean_size": 20.5, "mean_absolute_difference_in_changes_between_members_as_percent_of_their_mean_size": 10.9}, "TASK against HSE06": {"on_each_member's_sign": {"agree": 3, "disagree": 0}, "on_each_pair's_order": {"agree": 3, "disagree": 0}, "mean_difference": -0.167, "mean_absolute_difference_as_percent_of_the_mean_size": 9.6, "mean_absolute_difference_in_changes_between_members_as_percent_of_their_mean_size": 123.9}, "r²SCAN against HSE06": {"on_each_member's_sign": {"agree": 3, "disagree": 0}, "on_each_pair's_order": {"agree": 3, "disagree": 0}, "mean_difference": -0.773, "mean_absolute_difference_as_percent_of_the_mean_size": 25.9, "mean_absolute_difference_in_changes_between_members_as_percent_of_their_mean_size": 2.2}}}]}